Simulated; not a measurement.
{"material": "Os in Ta at 700 K", "family": "solutes at the grain boundaries of liners, plugs and other chip metals", "design": {"metal": "Ta", "solute": "Os", "kelvin": 700}, "subject": "A solute's segregation to high-angle grain boundaries of a metal", "method": "The DFT code: r²SCAN with PAW at 420 eV and Gaussian smearing of 0.2 eV, extrapolated to none, with spin where the host is Co, and a starting spin on solutes that may keep one. One solute lies in a crystal of 96 to 128 atoms, or at one of three high-angle boundaries in a periodic bicrystal of 80 to 112. The learned potential PET-OMat (or PET-MAD, for Ti, and for O and F in Co, Mo and W) picks up to four sites at each, and DFT relaxes them. The boundaries' widths, the harmonic vibrations and the thermal expansion come from such a potential. White and Coghlan's isotherm combines the sites. Each energy is corrected, from DFT's stress, for the strain that the cell would release if the grain could swell or the boundary widen. The boundary's stiffness is the potential's.", "check_against_measurements": {"summary": "No usable free energy of one solute was found measured in any of these metals, so the checks are on others. On fourteen pairs in Cu, Ni, Al, Pt and Nb, the change between two solutes was 0.28 eV off, against 0.46 for predicting no change, and on ten in Fe it was 0.55 against 0.35, mostly since P and S were 1.1 and 0.7 eV too strong, with nearly every large change in the right direction. The measured values were about 0.6 of ours, so the error grows with the strength. Four pairs in hcp metals were checked, which is too few for a verdict. Ca and Y in Mg (−0.37 and −0.25 eV) were near the −0.32 and −0.27 that we derived from single boundaries' profiles (Mouhib 2024, whose own value from the peak is about −0.16, and Robson 2016). Co and Cr in Zr were too strong by 1.2 and 0.5 eV, against tracer diffusion's −0.07 and 0 (Corvalán Moya 2007), and the cause is unchecked. In an as-grown Ru film, which needn't be at equilibrium, one impurity that segregates in our calculation wasn't enriched at the boundaries (Wang and co-workers). Nothing checks the deepest site or the added volume, and the clean boundaries' energies, which the reports print, failed a check against hot metals, by threefold in W and Mo.", "properties": {"free energy of segregation to the boundaries": {"bar": "unchecked", "least_change_taken_as_resolved": "0.7 eV"}}, "failed": {"a clean boundary's energy": "an error in a change of 0.60 in the logarithm, against a bar of 0.30 and 0.50 for predicting no change"}}, "limits": "Three ordered boundaries stand for a polycrystal's. The sites fill independently, so solutes neither attract nor repel one another, beyond their own images 5 to 10 Å away. Whether the solute would dissolve or precipitate isn't tested. A site is set aside if the boundary rebuilds around it and stays so without the solute. In the small cell one grain can slide about 1 Å towards a solute. Such sites are kept, and their number is rough. A solute with no preference comes out near −0.05 eV, since the sites that are counted can make several monolayers. The boundaries in Ti, hcp Co and Au include twins or other boundaries of low energy, since some that are more general rebuild in the potential. r²SCAN in the DFT code gives hcp Co a fault of −75 mJ/m², against a measured 27 (Korner 1983), and magnetises Pd, which is held nonmagnetic here. The causes are unchecked. A solute with spin starts from one state in each cell, and no lower one is sought. In test cells of non-magnetic metals, of which only Cu's had a grain boundary, other starts lowered none by more than 0.13 eV, except Co in Au (0.7 eV). At the twist boundaries of Ti and hcp Co, the k-mesh lacks some of the cell's symmetry along its long axis, which the DFT code may warn of. The effect wasn't measured.", "values": [{"property": "volume that one dissolved atom adds", "value": -5.485, "unit": "Å³"}, {"property": "free energy of segregation to the boundaries", "value": -0.171, "unit": "eV"}, {"property": "segregation energy at the deepest site that was calculated", "value": -0.063, "unit": "eV"}], "free_energy_of_segregation_eV_by_kelvin": {"400": -0.088, "500": -0.113, "600": -0.141, "700": -0.171, "800": -0.204, "900": -0.238}, "report": "Ta is bcc here, with a = 3.305 Å and a bulk modulus of 202 GPa.\nIn the grain, Os (in place of one Ta, 14 neighbours at 2.80–3.33 Å and the next at 4.66) changes the volume by -5.49 Å³, or -30% of one Ta atom's. The learned potential PET-OMat relaxed that cell, and r²SCAN relaxed it further.\nThe energy to move one Os from the grain to each site, without vibrations, so that a negative one attracts it. The learned potential PET-OMat picked and first relaxed these sites, and r²SCAN in the DFT code relaxed them further wherever its forces asked for that. A site's number names a place in that clean boundary, and is the same for every solute in this metal. Its count can take in other sites that are nearly alike.\n  Σ11(332) tilt, clean 1.24 J/m² at 0 K:\n    +0.14 eV, counted as 7.8 sites/nm² (in place of one Ta, with the grains slid, 14 neighbours at 2.78–3.36 Å and the next at 4.60)\n    +0.22 eV, counted as 7.8 sites/nm² (in place of one Ta, 0.1 Å from site 7, 14 neighbours at 2.72–3.38 Å and the next at 4.45)\n    +0.25 eV, counted as 7.8 sites/nm² (in place of one Ta, 0.0 Å from site 1, with like sites only 3.05 Å apart, 12 neighbours at 2.56–3.25 Å and the next at 4.29)\n  Σ5(310) tilt, clean 1.55 J/m² at 0 K:\n    +0.04 eV, counted as 11.6 sites/nm² (in place of one Ta, 0.1 Å from site 2, 13 neighbours at 2.59–3.40 Å and the next at 4.50)\n    +0.14 eV, counted as 11.6 sites/nm² (in place of one Ta, 0.0 Å from site 4, with like sites only 2.81 Å apart, 14 neighbours at 2.70–3.49 Å and the next at 4.53)\n    +0.24 eV, counted as 11.6 sites/nm² (in place of one Ta, 0.1 Å from site 3, 13 neighbours at 2.73–3.37 Å and the next at 3.87)\n  Σ5(210) tilt, clean 1.50 J/m² at 0 K:\n    -0.06 eV, counted as 8.2 sites/nm² (in place of one Ta, 0.1 Å from site 4, 12 neighbours at 2.63–3.30 Å and the next at 3.79)\n    +0.04 eV, counted as 4.1 sites/nm² (in place of one Ta, 0.1 Å from site 2, 12 neighbours at 2.64–3.31 Å and the next at 4.40)\n    +0.28 eV, counted as 4.1 sites/nm² (in place of one Ta, 0.1 Å from site 8, 13 neighbours at 2.68–3.33 Å and the next at 3.92)\n    +0.52 eV, counted as 4.1 sites/nm² (interstitial, 10 neighbours at 2.53–3.24 Å and the next at 4.08)\nTo the three boundaries together, at 700 K and a quarter of a monolayer, the free energy of segregation is -0.17 eV. It would be +0.03 without the vibrations and thermal expansion, which are the learned potential's, on the structures that it relaxed.", "cells": [{"cell": "clean grain", "k_mesh": [4, 4, 4], "energy_eV": -1272872.4726593425, "stress_GPa": [[-0.051, 0.0, -0.0], [0.0, -0.051, 0.0], [-0.0, 0.0, -0.051]], "total_site_moment_bohr_magnetons": 0.0, "start_made_by": "the ideal lattice", "start_angstrom": {"symbols": ["Ta", "Ta", "Ta", "Ta", "Ta", "Ta", "Ta", "Ta", "Ta", "Ta", "Ta", "Ta", "Ta", "Ta", "Ta", "Ta", "Ta", "Ta", "Ta", "Ta", "Ta", "Ta", "Ta", "Ta", "Ta", "Ta", "Ta", "Ta", "Ta", "Ta", "Ta", "Ta", "Ta", "Ta", "Ta", "Ta", "Ta", "Ta", "Ta", "Ta", "Ta", "Ta", "Ta", "Ta", "Ta", "Ta", "Ta", "Ta", "Ta", "Ta", "Ta", "Ta", "Ta", "Ta", "Ta", "Ta", "Ta", "Ta", "Ta", "Ta", "Ta", "Ta", "Ta", "Ta", "Ta", "Ta", "Ta", "Ta", "Ta", "Ta", "Ta", "Ta", "Ta", "Ta", "Ta", "Ta", "Ta", "Ta", "Ta", "Ta", "Ta", "Ta", "Ta", "Ta", "Ta", "Ta", "Ta", "Ta", "Ta", "Ta", "Ta", "Ta", "Ta", "Ta", "Ta", "Ta", "Ta", "Ta", "Ta", "Ta", "Ta", "Ta", "Ta", "Ta", "Ta", "Ta", "Ta", "Ta", "Ta", "Ta", "Ta", "Ta", "Ta", "Ta", "Ta", "Ta", "Ta", "Ta", "Ta", "Ta", "Ta", "Ta", "Ta", "Ta", "Ta", "Ta", "Ta", "Ta"], "cell": [[13.2208, 0.0, 0.0], [0.0, 13.2208, 0.0], [0.0, 0.0, 13.2208]], "positions": [[0.0, 0.0, 0.0], [1.6526, 1.6526, 1.6526], [0.0, 0.0, 3.3052], [1.6526, 1.6526, 4.9578], [0.0, 0.0, 6.6104], [1.6526, 1.6526, 8.263], [0.0, 0.0, 9.9156], [1.6526, 1.6526, 11.5682], [0.0, 3.3052, 0.0], [1.6526, 4.9578, 1.6526], [0.0, 3.3052, 3.3052], [1.6526, 4.9578, 4.9578], [0.0, 3.3052, 6.6104], [1.6526, 4.9578, 8.263], [0.0, 3.3052, 9.9156], [1.6526, 4.9578, 11.5682], [0.0, 6.6104, 0.0], [1.6526, 8.263, 1.6526], [0.0, 6.6104, 3.3052], [1.6526, 8.263, 4.9578], [0.0, 6.6104, 6.6104], [1.6526, 8.263, 8.263], [0.0, 6.6104, 9.9156], [1.6526, 8.263, 11.5682], [0.0, 9.9156, 0.0], [1.6526, 11.5682, 1.6526], [0.0, 9.9156, 3.3052], [1.6526, 11.5682, 4.9578], [0.0, 9.9156, 6.6104], [1.6526, 11.5682, 8.263], [0.0, 9.9156, 9.9156], [1.6526, 11.5682, 11.5682], [3.3052, 0.0, 0.0], [4.9578, 1.6526, 1.6526], [3.3052, 0.0, 3.3052], [4.9578, 1.6526, 4.9578], [3.3052, 0.0, 6.6104], [4.9578, 1.6526, 8.263], [3.3052, 0.0, 9.9156], [4.9578, 1.6526, 11.5682], [3.3052, 3.3052, 0.0], [4.9578, 4.9578, 1.6526], [3.3052, 3.3052, 3.3052], [4.9578, 4.9578, 4.9578], [3.3052, 3.3052, 6.6104], [4.9578, 4.9578, 8.263], [3.3052, 3.3052, 9.9156], [4.9578, 4.9578, 11.5682], [3.3052, 6.6104, 0.0], [4.9578, 8.263, 1.6526], [3.3052, 6.6104, 3.3052], [4.9578, 8.263, 4.9578], [3.3052, 6.6104, 6.6104], [4.9578, 8.263, 8.263], [3.3052, 6.6104, 9.9156], [4.9578, 8.263, 11.5682], [3.3052, 9.9156, 0.0], [4.9578, 11.5682, 1.6526], [3.3052, 9.9156, 3.3052], [4.9578, 11.5682, 4.9578], [3.3052, 9.9156, 6.6104], [4.9578, 11.5682, 8.263], [3.3052, 9.9156, 9.9156], [4.9578, 11.5682, 11.5682], [6.6104, 0.0, 0.0], [8.263, 1.6526, 1.6526], [6.6104, 0.0, 3.3052], [8.263, 1.6526, 4.9578], [6.6104, 0.0, 6.6104], [8.263, 1.6526, 8.263], [6.6104, 0.0, 9.9156], [8.263, 1.6526, 11.5682], [6.6104, 3.3052, 0.0], [8.263, 4.9578, 1.6526], [6.6104, 3.3052, 3.3052], [8.263, 4.9578, 4.9578], [6.6104, 3.3052, 6.6104], [8.263, 4.9578, 8.263], [6.6104, 3.3052, 9.9156], [8.263, 4.9578, 11.5682], [6.6104, 6.6104, 0.0], [8.263, 8.263, 1.6526], [6.6104, 6.6104, 3.3052], [8.263, 8.263, 4.9578], [6.6104, 6.6104, 6.6104], [8.263, 8.263, 8.263], [6.6104, 6.6104, 9.9156], [8.263, 8.263, 11.5682], [6.6104, 9.9156, 0.0], [8.263, 11.5682, 1.6526], [6.6104, 9.9156, 3.3052], [8.263, 11.5682, 4.9578], [6.6104, 9.9156, 6.6104], [8.263, 11.5682, 8.263], [6.6104, 9.9156, 9.9156], [8.263, 11.5682, 11.5682], [9.9156, 0.0, 0.0], [11.5682, 1.6526, 1.6526], [9.9156, 0.0, 3.3052], [11.5682, 1.6526, 4.9578], [9.9156, 0.0, 6.6104], [11.5682, 1.6526, 8.263], [9.9156, 0.0, 9.9156], [11.5682, 1.6526, 11.5682], [9.9156, 3.3052, 0.0], [11.5682, 4.9578, 1.6526], [9.9156, 3.3052, 3.3052], [11.5682, 4.9578, 4.9578], [9.9156, 3.3052, 6.6104], [11.5682, 4.9578, 8.263], [9.9156, 3.3052, 9.9156], [11.5682, 4.9578, 11.5682], [9.9156, 6.6104, 0.0], [11.5682, 8.263, 1.6526], [9.9156, 6.6104, 3.3052], [11.5682, 8.263, 4.9578], [9.9156, 6.6104, 6.6104], [11.5682, 8.263, 8.263], [9.9156, 6.6104, 9.9156], [11.5682, 8.263, 11.5682], [9.9156, 9.9156, 0.0], [11.5682, 11.5682, 1.6526], [9.9156, 9.9156, 3.3052], [11.5682, 11.5682, 4.9578], [9.9156, 9.9156, 6.6104], [11.5682, 11.5682, 8.263], [9.9156, 9.9156, 9.9156], [11.5682, 11.5682, 11.5682]]}, "relaxed_by_dft_angstrom": {"symbols": ["Ta", "Ta", "Ta", "Ta", "Ta", "Ta", "Ta", "Ta", "Ta", "Ta", "Ta", "Ta", "Ta", "Ta", "Ta", "Ta", "Ta", "Ta", "Ta", "Ta", "Ta", "Ta", "Ta", "Ta", "Ta", "Ta", "Ta", "Ta", "Ta", "Ta", "Ta", "Ta", "Ta", "Ta", "Ta", "Ta", "Ta", "Ta", "Ta", "Ta", "Ta", "Ta", "Ta", "Ta", "Ta", "Ta", "Ta", "Ta", "Ta", "Ta", "Ta", "Ta", "Ta", "Ta", "Ta", "Ta", "Ta", "Ta", "Ta", "Ta", "Ta", "Ta", "Ta", "Ta", "Ta", "Ta", "Ta", "Ta", "Ta", "Ta", "Ta", "Ta", "Ta", "Ta", "Ta", "Ta", "Ta", "Ta", "Ta", "Ta", "Ta", "Ta", "Ta", "Ta", "Ta", "Ta", "Ta", "Ta", "Ta", "Ta", "Ta", "Ta", "Ta", "Ta", "Ta", "Ta", "Ta", "Ta", "Ta", "Ta", "Ta", "Ta", "Ta", "Ta", "Ta", "Ta", "Ta", "Ta", "Ta", "Ta", "Ta", "Ta", "Ta", "Ta", "Ta", "Ta", "Ta", "Ta", "Ta", "Ta", "Ta", "Ta", "Ta", "Ta", "Ta", "Ta", "Ta", "Ta"], "cell": [[13.2208, 0.0, 0.0], [0.0, 13.2208, 0.0], [0.0, 0.0, 13.2208]], "positions": [[-0.0, -0.0, -0.0], [1.6526, 1.6526, 1.6526], [-0.0, -0.0, 3.3052], [1.6526, 1.6526, 4.9578], [-0.0, -0.0, 6.6104], [1.6526, 1.6526, 8.263], [-0.0, -0.0, 9.9156], [1.6526, 1.6526, 11.5682], [-0.0, 3.3052, -0.0], [1.6526, 4.9578, 1.6526], [-0.0, 3.3052, 3.3052], [1.6526, 4.9578, 4.9578], [-0.0, 3.3052, 6.6104], [1.6526, 4.9578, 8.263], [-0.0, 3.3052, 9.9156], [1.6526, 4.9578, 11.5682], [-0.0, 6.6104, -0.0], [1.6526, 8.263, 1.6526], [-0.0, 6.6104, 3.3052], [1.6526, 8.263, 4.9578], [-0.0, 6.6104, 6.6104], [1.6526, 8.263, 8.263], [-0.0, 6.6104, 9.9156], [1.6526, 8.263, 11.5682], [-0.0, 9.9156, -0.0], [1.6526, 11.5682, 1.6526], [-0.0, 9.9156, 3.3052], [1.6526, 11.5682, 4.9578], [-0.0, 9.9156, 6.6104], [1.6526, 11.5682, 8.263], [-0.0, 9.9156, 9.9156], [1.6526, 11.5682, 11.5682], [3.3052, -0.0, -0.0], [4.9578, 1.6526, 1.6526], [3.3052, -0.0, 3.3052], [4.9578, 1.6526, 4.9578], [3.3052, -0.0, 6.6104], [4.9578, 1.6526, 8.263], [3.3052, -0.0, 9.9156], [4.9578, 1.6526, 11.5682], [3.3052, 3.3052, -0.0], [4.9578, 4.9578, 1.6526], [3.3052, 3.3052, 3.3052], [4.9578, 4.9578, 4.9578], [3.3052, 3.3052, 6.6104], [4.9578, 4.9578, 8.263], [3.3052, 3.3052, 9.9156], [4.9578, 4.9578, 11.5682], [3.3052, 6.6104, -0.0], [4.9578, 8.263, 1.6526], [3.3052, 6.6104, 3.3052], [4.9578, 8.263, 4.9578], [3.3052, 6.6104, 6.6104], [4.9578, 8.263, 8.263], [3.3052, 6.6104, 9.9156], [4.9578, 8.263, 11.5682], [3.3052, 9.9156, -0.0], [4.9578, 11.5682, 1.6526], [3.3052, 9.9156, 3.3052], [4.9578, 11.5682, 4.9578], [3.3052, 9.9156, 6.6104], [4.9578, 11.5682, 8.263], [3.3052, 9.9156, 9.9156], [4.9578, 11.5682, 11.5682], [6.6104, -0.0, -0.0], [8.263, 1.6526, 1.6526], [6.6104, -0.0, 3.3052], [8.263, 1.6526, 4.9578], [6.6104, -0.0, 6.6104], [8.263, 1.6526, 8.263], [6.6104, -0.0, 9.9156], [8.263, 1.6526, 11.5682], [6.6104, 3.3052, -0.0], [8.263, 4.9578, 1.6526], [6.6104, 3.3052, 3.3052], [8.263, 4.9578, 4.9578], [6.6104, 3.3052, 6.6104], [8.263, 4.9578, 8.263], [6.6104, 3.3052, 9.9156], [8.263, 4.9578, 11.5682], [6.6104, 6.6104, -0.0], [8.263, 8.263, 1.6526], [6.6104, 6.6104, 3.3052], [8.263, 8.263, 4.9578], [6.6104, 6.6104, 6.6104], [8.263, 8.263, 8.263], [6.6104, 6.6104, 9.9156], [8.263, 8.263, 11.5682], [6.6104, 9.9156, -0.0], [8.263, 11.5682, 1.6526], [6.6104, 9.9156, 3.3052], [8.263, 11.5682, 4.9578], [6.6104, 9.9156, 6.6104], [8.263, 11.5682, 8.263], [6.6104, 9.9156, 9.9156], [8.263, 11.5682, 11.5682], [9.9156, -0.0, -0.0], [11.5682, 1.6526, 1.6526], [9.9156, -0.0, 3.3052], [11.5682, 1.6526, 4.9578], [9.9156, -0.0, 6.6104], [11.5682, 1.6526, 8.263], [9.9156, -0.0, 9.9156], [11.5682, 1.6526, 11.5682], [9.9156, 3.3052, -0.0], [11.5682, 4.9578, 1.6526], [9.9156, 3.3052, 3.3052], [11.5682, 4.9578, 4.9578], [9.9156, 3.3052, 6.6104], [11.5682, 4.9578, 8.263], [9.9156, 3.3052, 9.9156], [11.5682, 4.9578, 11.5682], [9.9156, 6.6104, -0.0], [11.5682, 8.263, 1.6526], [9.9156, 6.6104, 3.3052], [11.5682, 8.263, 4.9578], [9.9156, 6.6104, 6.6104], [11.5682, 8.263, 8.263], [9.9156, 6.6104, 9.9156], [11.5682, 8.263, 11.5682], [9.9156, 9.9156, -0.0], [11.5682, 11.5682, 1.6526], [9.9156, 9.9156, 3.3052], [11.5682, 11.5682, 4.9578], [9.9156, 9.9156, 6.6104], [11.5682, 11.5682, 8.263], [9.9156, 9.9156, 9.9156], [11.5682, 11.5682, 11.5682]]}}, {"cell": "grain with one Os", "site": "in place of one Ta, 14 neighbours at 2.80–3.33 Å and the next at 4.66", "energy_from_the_grain_eV": 0.0, "k_mesh": [4, 4, 4], "energy_eV": -1274327.2736964237, "stress_GPa": [[0.4292, -0.0, -0.0], [-0.0, 0.4292, -0.0], [-0.0, -0.0, 0.4292]], "total_site_moment_bohr_magnetons": 0.0, "start_made_by": "relaxation in the learned potential PET-OMat", "start_angstrom": {"symbols": ["Os", "Ta", "Ta", "Ta", "Ta", "Ta", "Ta", "Ta", "Ta", "Ta", "Ta", "Ta", "Ta", "Ta", "Ta", "Ta", "Ta", "Ta", "Ta", "Ta", "Ta", "Ta", "Ta", "Ta", "Ta", "Ta", "Ta", "Ta", "Ta", "Ta", "Ta", "Ta", "Ta", "Ta", "Ta", "Ta", "Ta", "Ta", "Ta", "Ta", "Ta", "Ta", "Ta", "Ta", "Ta", "Ta", "Ta", "Ta", "Ta", "Ta", "Ta", "Ta", "Ta", "Ta", "Ta", "Ta", "Ta", "Ta", "Ta", "Ta", "Ta", "Ta", "Ta", "Ta", "Ta", "Ta", "Ta", "Ta", "Ta", "Ta", "Ta", "Ta", "Ta", "Ta", "Ta", "Ta", "Ta", "Ta", "Ta", "Ta", "Ta", "Ta", "Ta", "Ta", "Ta", "Ta", "Ta", "Ta", "Ta", "Ta", "Ta", "Ta", "Ta", "Ta", "Ta", "Ta", "Ta", "Ta", "Ta", "Ta", "Ta", "Ta", "Ta", "Ta", "Ta", "Ta", "Ta", "Ta", "Ta", "Ta", "Ta", "Ta", "Ta", "Ta", "Ta", "Ta", "Ta", "Ta", "Ta", "Ta", "Ta", "Ta", "Ta", "Ta", "Ta", "Ta", "Ta", "Ta"], "cell": [[13.2208, 0.0, 0.0], [0.0, 13.2208, 0.0], [0.0, 0.0, 13.2208]], "positions": [[0.000457, 0.001355, 0.004553], [1.612831, 1.613729, 1.616927], [0.000457, 0.001355, 3.339338], [1.654409, 1.655307, 4.950104], [0.000457, 0.001355, 6.614953], [1.654409, 1.655307, 8.279801], [0.000457, 0.001355, 9.890568], [1.612831, 1.613729, 11.612979], [0.000457, 3.33614, 0.004553], [1.654409, 4.946907, 1.658505], [0.000457, 3.299382, 3.30258], [1.65249, 4.959146, 4.962343], [0.000457, 3.299959, 6.614953], [1.65249, 4.959146, 8.267562], [0.000457, 3.299382, 9.927326], [1.654409, 4.946907, 11.571401], [0.000457, 6.611755, 0.004553], [1.654409, 8.276604, 1.658505], [0.000457, 6.611755, 3.303156], [1.65249, 8.264365, 4.962343], [0.000457, 6.611755, 6.614953], [1.65249, 8.264365, 8.267562], [0.000457, 6.611755, 9.92675], [1.654409, 8.276604, 11.571401], [0.000457, 9.887371, 0.004553], [1.612831, 11.609782, 1.616927], [0.000457, 9.924128, 3.30258], [1.654409, 11.568203, 4.950104], [0.000457, 9.923552, 6.614953], [1.654409, 11.568203, 8.279801], [0.000457, 9.924128, 9.927326], [1.612831, 11.609782, 11.612979], [3.335242, 0.001355, 0.004553], [4.946009, 1.655307, 1.658505], [3.298484, 0.001355, 3.30258], [4.958248, 1.653389, 4.962343], [3.29906, 0.001355, 6.614953], [4.958248, 1.653389, 8.267562], [3.298484, 0.001355, 9.927326], [4.946009, 1.655307, 11.571401], [3.298484, 3.299382, 0.004553], [4.958248, 4.959146, 1.656586], [3.298077, 3.298975, 3.302173], [4.957768, 4.958666, 4.961864], [3.302641, 3.303539, 6.614953], [4.957768, 4.958666, 8.268042], [3.298077, 3.298975, 9.927733], [4.958248, 4.959146, 11.57332], [3.29906, 6.611755, 0.004553], [4.958248, 8.264365, 1.656586], [3.302641, 6.611755, 3.306736], [4.957768, 8.264844, 4.961864], [3.308639, 6.611755, 6.614953], [4.957768, 8.264844, 8.268042], [3.302641, 6.611755, 9.923169], [4.958248, 8.264365, 11.57332], [3.298484, 9.924128, 0.004553], [4.946009, 11.568203, 1.658505], [3.298077, 9.924535, 3.302173], [4.958248, 11.570122, 4.962343], [3.302641, 9.919972, 6.614953], [4.958248, 11.570122, 8.267562], [3.298077, 9.924535, 9.927733], [4.946009, 11.568203, 11.571401], [6.610857, 0.001355, 0.004553], [8.275706, 1.655307, 1.658505], [6.610857, 0.001355, 3.303156], [8.263467, 1.653389, 4.962343], [6.610857, 0.001355, 6.614953], [8.263467, 1.653389, 8.267562], [6.610857, 0.001355, 9.92675], [8.275706, 1.655307, 11.571401], [6.610857, 3.299959, 0.004553], [8.263467, 4.959146, 1.656586], [6.610857, 3.303539, 3.306736], [8.263946, 4.958666, 4.961864], [6.610857, 3.309538, 6.614953], [8.263946, 4.958666, 8.268042], [6.610857, 3.303539, 9.923169], [8.263467, 4.959146, 11.57332], [6.610857, 6.611755, 0.004553], [8.263467, 8.264365, 1.656586], [6.610857, 6.611755, 3.312735], [8.263946, 8.264844, 4.961864], [6.610857, 6.611755, 6.614953], [8.263946, 8.264844, 8.268042], [6.610857, 6.611755, 9.917171], [8.263467, 8.264365, 11.57332], [6.610857, 9.923552, 0.004553], [8.275706, 11.568203, 1.658505], [6.610857, 9.919972, 3.306736], [8.263467, 11.570122, 4.962343], [6.610857, 9.913973, 6.614953], [8.263467, 11.570122, 8.267562], [6.610857, 9.919972, 9.923169], [8.275706, 11.568203, 11.571401], [9.886472, 0.001355, 0.004553], [11.608883, 1.613729, 1.616927], [9.92323, 0.001355, 3.30258], [11.567305, 1.655307, 4.950104], [9.922654, 0.001355, 6.614953], [11.567305, 1.655307, 8.279801], [9.92323, 0.001355, 9.927326], [11.608883, 1.613729, 11.612979], [9.92323, 3.299382, 0.004553], [11.567305, 4.946907, 1.658505], [9.923637, 3.298975, 3.302173], [11.569224, 4.959146, 4.962343], [9.919074, 3.303539, 6.614953], [11.569224, 4.959146, 8.267562], [9.923637, 3.298975, 9.927733], [11.567305, 4.946907, 11.571401], [9.922654, 6.611755, 0.004553], [11.567305, 8.276604, 1.658505], [9.919074, 6.611755, 3.306736], [11.569224, 8.264365, 4.962343], [9.913075, 6.611755, 6.614953], [11.569224, 8.264365, 8.267562], [9.919074, 6.611755, 9.923169], [11.567305, 8.276604, 11.571401], [9.92323, 9.924128, 0.004553], [11.608883, 11.609782, 1.616927], [9.923637, 9.924535, 3.302173], [11.567305, 11.568203, 4.950104], [9.919074, 9.919972, 6.614953], [11.567305, 11.568203, 8.279801], [9.923637, 9.924535, 9.927733], [11.608883, 11.609782, 11.612979]]}, "relaxed_by_dft_angstrom": {"symbols": ["Os", "Ta", "Ta", "Ta", "Ta", "Ta", "Ta", "Ta", "Ta", "Ta", "Ta", "Ta", "Ta", "Ta", "Ta", "Ta", "Ta", "Ta", "Ta", "Ta", "Ta", "Ta", "Ta", "Ta", "Ta", "Ta", "Ta", "Ta", "Ta", "Ta", "Ta", "Ta", "Ta", "Ta", "Ta", "Ta", "Ta", "Ta", "Ta", "Ta", "Ta", "Ta", "Ta", "Ta", "Ta", "Ta", "Ta", "Ta", "Ta", "Ta", "Ta", "Ta", "Ta", "Ta", "Ta", "Ta", "Ta", "Ta", "Ta", "Ta", "Ta", "Ta", "Ta", "Ta", "Ta", "Ta", "Ta", "Ta", "Ta", "Ta", "Ta", "Ta", "Ta", "Ta", "Ta", "Ta", "Ta", "Ta", "Ta", "Ta", "Ta", "Ta", "Ta", "Ta", "Ta", "Ta", "Ta", "Ta", "Ta", "Ta", "Ta", "Ta", "Ta", "Ta", "Ta", "Ta", "Ta", "Ta", "Ta", "Ta", "Ta", "Ta", "Ta", "Ta", "Ta", "Ta", "Ta", "Ta", "Ta", "Ta", "Ta", "Ta", "Ta", "Ta", "Ta", "Ta", "Ta", "Ta", "Ta", "Ta", "Ta", "Ta", "Ta", "Ta", "Ta", "Ta", "Ta", "Ta"], "cell": [[13.2208, 0.0, 0.0], [0.0, 13.2208, 0.0], [0.0, 0.0, 13.2208]], "positions": [[0.000457, 0.001355, 0.004553], [1.614975, 1.615873, 1.61907], [0.000457, 0.001355, 3.336676], [1.651006, 1.651905, 4.95254], [0.000457, 0.001355, 6.614953], [1.651006, 1.651905, 8.277365], [0.000457, 0.001355, 9.89323], [1.614975, 1.615873, 11.610835], [0.000457, 3.333478, 0.004553], [1.651006, 4.949343, 1.655102], [0.000457, 3.296187, 3.299385], [1.654268, 4.956831, 4.960028], [0.000457, 3.301456, 6.614953], [1.654268, 4.956831, 8.269878], [0.000457, 3.296187, 9.930521], [1.651006, 4.949343, 11.574804], [0.000457, 6.611755, 0.004553], [1.651006, 8.274168, 1.655102], [0.000457, 6.611755, 3.304654], [1.654268, 8.26668, 4.960028], [0.000457, 6.611755, 6.614953], [1.654268, 8.26668, 8.269878], [0.000457, 6.611755, 9.925252], [1.651006, 8.274168, 11.574804], [0.000457, 9.890032, 0.004553], [1.614975, 11.607638, 1.61907], [0.000457, 9.927323, 3.299385], [1.651006, 11.571606, 4.95254], [0.000457, 9.922054, 6.614953], [1.651006, 11.571606, 8.277365], [0.000457, 9.927323, 9.930521], [1.614975, 11.607638, 11.610835], [3.33258, 0.001355, 0.004553], [4.948445, 1.651905, 1.655102], [3.295289, 0.001355, 3.299385], [4.955932, 1.655166, 4.960028], [3.300558, 0.001355, 6.614953], [4.955932, 1.655166, 8.269878], [3.295289, 0.001355, 9.930521], [4.948445, 1.651905, 11.574804], [3.295289, 3.296187, 0.004553], [4.955932, 4.956831, 1.658364], [3.294094, 3.294992, 3.298189], [4.958312, 4.95921, 4.962408], [3.300893, 3.301791, 6.614953], [4.958312, 4.95921, 8.267498], [3.294094, 3.294992, 9.931716], [4.955932, 4.956831, 11.571542], [3.300558, 6.611755, 0.004553], [4.955932, 8.26668, 1.658364], [3.300893, 6.611755, 3.304989], [4.958312, 8.2643, 4.962408], [3.302799, 6.611755, 6.614953], [4.958312, 8.2643, 8.267498], [3.300893, 6.611755, 9.924917], [4.955932, 8.26668, 11.571542], [3.295289, 9.927323, 0.004553], [4.948445, 11.571606, 1.655102], [3.294094, 9.928519, 3.298189], [4.955932, 11.568344, 4.960028], [3.300893, 9.921719, 6.614953], [4.955932, 11.568344, 8.269878], [3.294094, 9.928519, 9.931716], [4.948445, 11.571606, 11.574804], [6.610857, 0.001355, 0.004553], [8.27327, 1.651905, 1.655102], [6.610857, 0.001355, 3.304654], [8.265782, 1.655166, 4.960028], [6.610857, 0.001355, 6.614953], [8.265782, 1.655166, 8.269878], [6.610857, 0.001355, 9.925252], [8.27327, 1.651905, 11.574804], [6.610857, 3.301456, 0.004553], [8.265782, 4.956831, 1.658364], [6.610857, 3.301791, 3.304989], [8.263402, 4.95921, 4.962408], [6.610857, 3.303697, 6.614953], [8.263402, 4.95921, 8.267498], [6.610857, 3.301791, 9.924917], [8.265782, 4.956831, 11.571542], [6.610857, 6.611755, 0.004553], [8.265782, 8.26668, 1.658364], [6.610857, 6.611755, 3.306895], [8.263402, 8.2643, 4.962408], [6.610857, 6.611755, 6.614953], [8.263402, 8.2643, 8.267498], [6.610857, 6.611755, 9.923011], [8.265782, 8.26668, 11.571542], [6.610857, 9.922054, 0.004553], [8.27327, 11.571606, 1.655102], [6.610857, 9.921719, 3.304989], [8.265782, 11.568344, 4.960028], [6.610857, 9.919813, 6.614953], [8.265782, 11.568344, 8.269878], [6.610857, 9.921719, 9.924917], [8.27327, 11.571606, 11.574804], [9.889134, 0.001355, 0.004553], [11.60674, 1.615873, 1.61907], [9.926425, 0.001355, 3.299385], [11.570708, 1.651905, 4.95254], [9.921156, 0.001355, 6.614953], [11.570708, 1.651905, 8.277365], [9.926425, 0.001355, 9.930521], [11.60674, 1.615873, 11.610835], [9.926425, 3.296187, 0.004553], [11.570708, 4.949343, 1.655102], [9.927621, 3.294992, 3.298189], [11.567446, 4.956831, 4.960028], [9.920821, 3.301791, 6.614953], [11.567446, 4.956831, 8.269878], [9.927621, 3.294992, 9.931716], [11.570708, 4.949343, 11.574804], [9.921156, 6.611755, 0.004553], [11.570708, 8.274168, 1.655102], [9.920821, 6.611755, 3.304989], [11.567446, 8.26668, 4.960028], [9.918915, 6.611755, 6.614953], [11.567446, 8.26668, 8.269878], [9.920821, 6.611755, 9.924917], [11.570708, 8.274168, 11.574804], [9.926425, 9.927323, 0.004553], [11.60674, 11.607638, 1.61907], [9.927621, 9.928519, 3.298189], [11.570708, 11.571606, 4.95254], [9.920821, 9.921719, 6.614953], [11.570708, 11.571606, 8.277365], [9.927621, 9.928519, 9.931716], [11.60674, 11.607638, 11.610835]]}}, {"cell": "clean Σ11(332) tilt boundary", "k_mesh": [4, 6, 1], "energy_eV": -795537.3763485311, "stress_GPa": [[-1.1712, 0.0, -0.0], [0.0, -0.2354, -0.0], [-0.0, -0.0, 0.5971]], "total_site_moment_bohr_magnetons": 0.0, "start_made_by": "relaxation in the learned potential PET-OMat", "start_angstrom": {"symbols": ["Ta", "Ta", "Ta", "Ta", "Ta", "Ta", "Ta", "Ta", "Ta", "Ta", "Ta", "Ta", "Ta", "Ta", "Ta", "Ta", "Ta", "Ta", "Ta", "Ta", "Ta", "Ta", "Ta", "Ta", "Ta", "Ta", "Ta", "Ta", "Ta", "Ta", "Ta", "Ta", "Ta", "Ta", "Ta", "Ta", "Ta", "Ta", "Ta", "Ta", "Ta", "Ta", "Ta", "Ta", "Ta", "Ta", "Ta", "Ta", "Ta", "Ta", "Ta", "Ta", "Ta", "Ta", "Ta", "Ta", "Ta", "Ta", "Ta", "Ta", "Ta", "Ta", "Ta", "Ta", "Ta", "Ta", "Ta", "Ta", "Ta", "Ta", "Ta", "Ta", "Ta", "Ta", "Ta", "Ta", "Ta", "Ta", "Ta", "Ta"], "cell": [[9.348517, -0.0, 0.0], [0.0, 5.481054, 0.0], [0.0, 0.0, 28.438871]], "positions": [[5.85317, 3.288017, 21.998238], [8.190299, 1.697845, 22.157247], [5.85317, 0.303761, 23.309575], [8.190299, 4.204985, 23.75922], [5.85317, 2.772866, 24.645534], [8.190299, 1.244891, 25.220324], [5.85317, 5.255271, 26.006333], [8.190299, 3.755041, 26.669525], [5.85317, 2.259734, 27.398179], [8.190299, 0.774273, 28.089296], [1.178911, 4.753083, 0.368578], [3.51604, 3.267622, 1.059695], [1.178911, 1.772315, 1.788349], [3.51604, 0.272085, 2.45154], [1.178911, 4.282465, 3.23755], [3.51604, 2.75449, 3.81234], [1.178911, 1.322371, 4.698653], [3.51604, 5.223596, 5.148298], [1.178911, 3.829511, 6.300626], [3.51604, 2.239339, 6.459635], [5.85317, 0.54749, 20.679071], [3.51604, 4.438372, 20.520062], [5.85317, 3.044288, 19.367734], [3.51604, 1.464458, 18.918089], [5.85317, 0.032339, 18.031776], [3.51604, 3.985418, 17.456985], [5.85317, 2.514744, 16.670976], [3.51604, 1.014514, 16.007784], [5.85317, 5.000261, 15.27913], [3.51604, 3.5148, 14.588013], [5.85317, 2.012556, 13.86986], [3.51604, 0.527095, 13.178743], [5.85317, 4.512842, 12.450089], [3.51604, 3.012612, 11.786898], [5.85317, 1.541938, 11.000888], [3.51604, 5.495017, 10.426098], [5.85317, 4.062898, 9.539785], [3.51604, 2.483068, 9.09014], [5.85317, 1.088984, 7.937812], [3.51604, 4.979866, 7.778803], [1.178911, 3.288017, 21.998238], [3.51604, 1.697845, 22.157247], [1.178911, 0.303761, 23.309575], [3.51604, 4.204985, 23.75922], [1.178911, 2.772866, 24.645534], [3.51604, 1.244891, 25.220324], [1.178911, 5.255271, 26.006333], [3.51604, 3.755041, 26.669525], [1.178911, 2.259734, 27.398179], [3.51604, 0.774273, 28.089296], [5.85317, 4.753083, 0.368578], [8.190299, 3.267622, 1.059695], [5.85317, 1.772315, 1.788349], [8.190299, 0.272085, 2.45154], [5.85317, 4.282465, 3.23755], [8.190299, 2.75449, 3.81234], [5.85317, 1.322371, 4.698653], [8.190299, 5.223596, 5.148298], [5.85317, 3.829511, 6.300626], [8.190299, 2.239339, 6.459635], [1.178911, 0.54749, 20.679071], [8.190299, 4.438372, 20.520062], [1.178911, 3.044288, 19.367734], [8.190299, 1.464458, 18.918089], [1.178911, 0.032339, 18.031776], [8.190299, 3.985418, 17.456985], [1.178911, 2.514744, 16.670976], [8.190299, 1.014514, 16.007784], [1.178911, 5.000261, 15.27913], [8.190299, 3.5148, 14.588013], [1.178911, 2.012556, 13.86986], [8.190299, 0.527095, 13.178743], [1.178911, 4.512842, 12.450089], [8.190299, 3.012612, 11.786898], [1.178911, 1.541938, 11.000888], [8.190299, 5.495017, 10.426098], [1.178911, 4.062898, 9.539785], [8.190299, 2.483068, 9.09014], [1.178911, 1.088984, 7.937812], [8.190299, 4.979866, 7.778803]]}, "relaxed_by_dft_angstrom": {"symbols": ["Ta", "Ta", "Ta", "Ta", "Ta", "Ta", "Ta", "Ta", "Ta", "Ta", "Ta", "Ta", "Ta", "Ta", "Ta", "Ta", "Ta", "Ta", "Ta", "Ta", "Ta", "Ta", "Ta", "Ta", "Ta", "Ta", "Ta", "Ta", "Ta", "Ta", "Ta", "Ta", "Ta", "Ta", "Ta", "Ta", "Ta", "Ta", "Ta", "Ta", "Ta", "Ta", "Ta", "Ta", "Ta", "Ta", "Ta", "Ta", "Ta", "Ta", "Ta", "Ta", "Ta", "Ta", "Ta", "Ta", "Ta", "Ta", "Ta", "Ta", "Ta", "Ta", "Ta", "Ta", "Ta", "Ta", "Ta", "Ta", "Ta", "Ta", "Ta", "Ta", "Ta", "Ta", "Ta", "Ta", "Ta", "Ta", "Ta", "Ta"], "cell": [[9.348517, 0.0, 0.0], [0.0, 5.481054, 0.0], [0.0, 0.0, 28.438871]], "positions": [[5.85317, 3.276907, 22.007312], [8.190299, 1.690925, 22.125969], [5.85317, 0.286751, 23.280063], [8.190299, 4.209502, 23.778379], [5.85317, 2.76092, 24.634595], [8.190299, 1.24872, 25.24678], [5.85317, 5.25203, 25.992654], [8.190299, 3.761861, 26.69059], [5.85317, 2.259478, 27.392755], [8.190299, 0.776285, 28.102519], [1.178911, 4.751072, 0.355355], [3.51604, 3.267878, 1.065118], [1.178911, 1.765496, 1.767283], [3.51604, 0.275326, 2.46522], [1.178911, 4.278636, 3.211094], [3.51604, 2.766436, 3.823278], [1.178911, 1.317854, 4.679494], [3.51604, 5.240605, 5.17781], [1.178911, 3.836431, 6.331905], [3.51604, 2.250449, 6.450561], [5.85317, 0.53638, 20.669997], [3.51604, 4.431452, 20.55134], [5.85317, 3.027278, 19.397246], [3.51604, 1.468975, 18.89893], [5.85317, 0.020393, 18.042714], [3.51604, 3.989247, 17.430529], [5.85317, 2.511503, 16.684655], [3.51604, 1.021334, 15.986719], [5.85317, 5.000005, 15.284554], [3.51604, 3.516812, 14.57479], [5.85317, 2.010545, 13.883083], [3.51604, 0.527351, 13.17332], [5.85317, 4.506023, 12.471155], [3.51604, 3.015853, 11.773218], [5.85317, 1.538109, 11.027344], [3.51604, 5.506963, 10.41516], [5.85317, 4.058381, 9.558944], [3.51604, 2.500078, 9.060628], [5.85317, 1.095904, 7.906533], [3.51604, 4.990976, 7.787877], [1.178911, 3.276907, 22.007312], [3.51604, 1.690925, 22.125969], [1.178911, 0.286751, 23.280063], [3.51604, 4.209502, 23.778379], [1.178911, 2.76092, 24.634595], [3.51604, 1.24872, 25.24678], [1.178911, 5.25203, 25.992654], [3.51604, 3.761861, 26.69059], [1.178911, 2.259478, 27.392755], [3.51604, 0.776285, 28.102519], [5.85317, 4.751072, 0.355355], [8.190299, 3.267878, 1.065118], [5.85317, 1.765496, 1.767283], [8.190299, 0.275326, 2.46522], [5.85317, 4.278636, 3.211094], [8.190299, 2.766436, 3.823278], [5.85317, 1.317854, 4.679494], [8.190299, 5.240605, 5.17781], [5.85317, 3.836431, 6.331905], [8.190299, 2.250449, 6.450561], [1.178911, 0.53638, 20.669997], [8.190299, 4.431452, 20.55134], [1.178911, 3.027278, 19.397246], [8.190299, 1.468975, 18.89893], [1.178911, 0.020393, 18.042714], [8.190299, 3.989247, 17.430529], [1.178911, 2.511503, 16.684655], [8.190299, 1.021334, 15.986719], [1.178911, 5.000005, 15.284554], [8.190299, 3.516812, 14.57479], [1.178911, 2.010545, 13.883083], [8.190299, 0.527351, 13.17332], [1.178911, 4.506023, 12.471155], [8.190299, 3.015853, 11.773218], [1.178911, 1.538109, 11.027344], [8.190299, 5.506963, 10.41516], [1.178911, 4.058381, 9.558944], [8.190299, 2.500078, 9.060628], [1.178911, 1.095904, 7.906533], [8.190299, 4.990976, 7.787877]]}}, {"cell": "Σ11(332) tilt boundary with one Os", "site": "in place of one Ta, with the grains slid, 14 neighbours at 2.78–3.36 Å and the next at 4.60", "energy_from_the_grain_eV": 0.135, "k_mesh": [4, 6, 1], "energy_eV": -796992.0428745439, "stress_GPa": [[-0.437, -0.0, -0.0], [-0.0, 0.5858, 0.1769], [-0.0, 0.1769, 1.242]], "total_site_moment_bohr_magnetons": 0.0, "start_made_by": "relaxation in the learned potential PET-OMat", "start_angstrom": {"symbols": ["Ta", "Ta", "Ta", "Ta", "Ta", "Ta", "Ta", "Ta", "Ta", "Ta", "Ta", "Ta", "Ta", "Ta", "Ta", "Ta", "Ta", "Ta", "Ta", "Ta", "Ta", "Ta", "Ta", "Ta", "Ta", "Ta", "Ta", "Ta", "Ta", "Ta", "Ta", "Ta", "Ta", "Ta", "Ta", "Ta", "Ta", "Ta", "Ta", "Ta", "Ta", "Os", "Ta", "Ta", "Ta", "Ta", "Ta", "Ta", "Ta", "Ta", "Ta", "Ta", "Ta", "Ta", "Ta", "Ta", "Ta", "Ta", "Ta", "Ta", "Ta", "Ta", "Ta", "Ta", "Ta", "Ta", "Ta", "Ta", "Ta", "Ta", "Ta", "Ta", "Ta", "Ta", "Ta", "Ta", "Ta", "Ta", "Ta", "Ta"], "cell": [[9.348517, 0.0, 0.0], [0.0, 5.481054, 0.0], [0.0, 0.0, 28.438871]], "positions": [[5.805439, 2.190864, 21.742997], [8.193998, 0.736532, 22.375064], [5.80672, -0.746579, 23.075076], [8.193998, 3.253359, 23.811538], [5.87434, 1.750946, 24.531671], [8.193998, 0.254704, 25.21093], [5.848191, 4.264565, 25.947649], [8.193998, 2.754485, 26.576655], [5.848505, 1.311588, 27.418228], [8.193998, -0.255431, 27.901728], [1.184196, 3.826825, 0.571892], [3.519739, 2.239599, 0.768327], [1.183015, 1.086484, 2.213357], [3.519739, -0.495159, 2.095543], [1.182757, 4.069943, 3.818653], [3.519739, 2.502863, 3.40622], [1.18297, 1.55394, 5.291674], [3.519739, 5.525659, 4.760508], [1.183034, 4.54275, 6.794074], [3.519739, 3.044855, 6.086301], [5.871844, -0.291822, 20.305254], [3.519739, 3.779823, 21.051181], [5.846931, 2.696813, 18.995447], [3.519739, 1.213452, 19.619138], [5.84366, 0.225484, 17.622324], [3.519739, 4.160665, 18.116293], [5.852687, 3.231987, 16.312046], [3.519739, 1.649719, 16.584112], [5.855611, 6.074778, 14.981075], [3.519739, 4.485346, 14.939422], [5.857205, 3.117724, 13.679074], [3.519739, 1.524101, 13.274843], [5.857669, 5.571103, 12.356403], [3.519739, 4.033468, 11.780913], [5.85611, 2.561919, 11.006678], [3.519739, 6.547696, 10.322771], [5.856219, 5.037075, 9.612427], [3.519739, 3.566683, 8.876453], [5.856484, 2.050432, 8.15257], [3.519739, 6.047371, 7.499464], [1.23404, 2.190864, 21.742997], [3.519739, 0.725699, 22.373114], [1.232759, -0.746579, 23.075076], [3.519739, 3.1705, 23.801255], [1.165139, 1.750946, 24.531671], [3.519739, 0.262257, 25.158607], [1.191288, 4.264565, 25.947649], [3.519739, 2.757961, 26.565071], [1.190974, 1.311588, 27.418228], [3.519739, -0.260817, 27.894228], [5.855282, 3.826825, 0.571892], [8.193998, 2.24318, 0.772734], [5.856463, 1.086484, 2.213357], [8.193998, -0.496411, 2.097329], [5.856722, 4.069943, 3.818653], [8.193998, 2.501723, 3.407563], [5.856509, 1.55394, 5.291674], [8.193998, 5.525605, 4.761741], [5.856445, 4.54275, 6.794074], [8.193998, 3.045046, 6.086987], [1.167634, -0.291822, 20.305254], [8.193998, 3.709224, 21.038366], [1.192547, 2.696813, 18.995447], [8.193998, 1.217515, 19.562633], [1.195818, 0.225484, 17.622324], [8.193998, 4.166583, 18.085231], [1.186792, 3.231987, 16.312046], [8.193998, 1.654269, 16.548214], [1.183868, 6.074778, 14.981075], [8.193998, 4.478483, 14.905412], [1.182273, 3.117724, 13.679074], [8.193998, 1.519873, 13.264334], [1.18181, 5.571103, 12.356403], [8.193998, 4.032052, 11.776132], [1.183369, 2.561919, 11.006678], [8.193998, 6.547922, 10.319637], [1.18326, 5.037075, 9.612427], [8.193998, 3.566831, 8.874608], [1.182995, 2.050432, 8.15257], [8.193998, 6.047377, 7.49911]]}, "relaxed_by_dft_angstrom": {"symbols": ["Ta", "Ta", "Ta", "Ta", "Ta", "Ta", "Ta", "Ta", "Ta", "Ta", "Ta", "Ta", "Ta", "Ta", "Ta", "Ta", "Ta", "Ta", "Ta", "Ta", "Ta", "Ta", "Ta", "Ta", "Ta", "Ta", "Ta", "Ta", "Ta", "Ta", "Ta", "Ta", "Ta", "Ta", "Ta", "Ta", "Ta", "Ta", "Ta", "Ta", "Ta", "Os", "Ta", "Ta", "Ta", "Ta", "Ta", "Ta", "Ta", "Ta", "Ta", "Ta", "Ta", "Ta", "Ta", "Ta", "Ta", "Ta", "Ta", "Ta", "Ta", "Ta", "Ta", "Ta", "Ta", "Ta", "Ta", "Ta", "Ta", "Ta", "Ta", "Ta", "Ta", "Ta", "Ta", "Ta", "Ta", "Ta", "Ta", "Ta"], "cell": [[9.348517, 0.0, 0.0], [0.0, 5.481054, 0.0], [0.0, 0.0, 28.438871]], "positions": [[5.812364, 2.217323, 21.726046], [8.193998, 0.752611, 22.416497], [5.809904, -0.725358, 23.094585], [8.193998, 3.261244, 23.803408], [5.879545, 1.760342, 24.525096], [8.193998, 0.262642, 25.205004], [5.848105, 4.262419, 25.934719], [8.193998, 2.76221, 26.574529], [5.8522, 1.299374, 27.408884], [8.193998, -0.242828, 27.926913], [1.184035, 3.830615, 0.618278], [3.519739, 2.242801, 0.749675], [1.183884, 1.097627, 2.204365], [3.519739, -0.483871, 2.090444], [1.184221, 4.073466, 3.866544], [3.519739, 2.511793, 3.364557], [1.182916, 1.559924, 5.340224], [3.519739, 5.52452, 4.72144], [1.18346, 4.534499, 6.785196], [3.519739, 3.040786, 6.08339], [5.874054, -0.262418, 20.307633], [3.519739, 3.808221, 21.031697], [5.844548, 2.73085, 18.962885], [3.519739, 1.232463, 19.647916], [5.847448, 0.248767, 17.603505], [3.519739, 4.186565, 18.152344], [5.853852, 3.249692, 16.319624], [3.519739, 1.65739, 16.551301], [5.8523, 6.035784, 14.991605], [3.519739, 4.446711, 14.920035], [5.859294, 3.06416, 13.704966], [3.519739, 1.491748, 13.250954], [5.857145, 5.537027, 12.363958], [3.519739, 4.017427, 11.762958], [5.854989, 2.54425, 11.000542], [3.519739, 6.533882, 10.310561], [5.856193, 5.033067, 9.603952], [3.519739, 3.549416, 8.894113], [5.855589, 2.042846, 8.198045], [3.519739, 6.037421, 7.486656], [1.227115, 2.217323, 21.726046], [3.519739, 0.745018, 22.402903], [1.229575, -0.725358, 23.094585], [3.519739, 3.176811, 23.791838], [1.159934, 1.760342, 24.525096], [3.519739, 0.255645, 25.14274], [1.191374, 4.262419, 25.934719], [3.519739, 2.744857, 26.549016], [1.187279, 1.299374, 27.408884], [3.519739, -0.258559, 27.908013], [5.855444, 3.830615, 0.618278], [8.193998, 2.246967, 0.764383], [5.855594, 1.097627, 2.204365], [8.193998, -0.493558, 2.100031], [5.855258, 4.073466, 3.866544], [8.193998, 2.504285, 3.372852], [5.856563, 1.559924, 5.340224], [8.193998, 5.521646, 4.72685], [5.856019, 4.534499, 6.785196], [8.193998, 3.039923, 6.088017], [1.165425, -0.262418, 20.307633], [8.193998, 3.728557, 21.01616], [1.194931, 2.73085, 18.962885], [8.193998, 1.228474, 19.587865], [1.19203, 0.248767, 17.603505], [8.193998, 4.184045, 18.115805], [1.185627, 3.249692, 16.319624], [8.193998, 1.670935, 16.495567], [1.187179, 6.035784, 14.991605], [8.193998, 4.446872, 14.893398], [1.180185, 3.06416, 13.704966], [8.193998, 1.495237, 13.242586], [1.182333, 5.537027, 12.363958], [8.193998, 4.0178, 11.753381], [1.184489, 2.54425, 11.000542], [8.193998, 6.535157, 10.307906], [1.183286, 5.033067, 9.603952], [8.193998, 3.54872, 8.892572], [1.18389, 2.042846, 8.198045], [8.193998, 6.037803, 7.489275]]}}, {"cell": "Σ11(332) tilt boundary with one Os", "site": "in place of one Ta, 0.1 Å from site 7, 14 neighbours at 2.72–3.38 Å and the next at 4.45", "energy_from_the_grain_eV": 0.222, "k_mesh": [4, 6, 1], "energy_eV": -796991.9582358978, "stress_GPa": [[-0.4312, -0.0, -0.0], [-0.0, 0.554, 0.1718], [-0.0, 0.1718, 1.1611]], "total_site_moment_bohr_magnetons": 0.0, "start_made_by": "relaxation in the learned potential PET-OMat", "start_angstrom": {"symbols": ["Ta", "Ta", "Ta", "Ta", "Ta", "Ta", "Ta", "Ta", "Ta", "Ta", "Ta", "Ta", "Ta", "Ta", "Ta", "Ta", "Ta", "Ta", "Ta", "Ta", "Ta", "Ta", "Ta", "Ta", "Ta", "Ta", "Ta", "Ta", "Ta", "Ta", "Ta", "Ta", "Ta", "Ta", "Ta", "Ta", "Ta", "Ta", "Ta", "Ta", "Ta", "Ta", "Ta", "Ta", "Ta", "Ta", "Ta", "Ta", "Ta", "Ta", "Ta", "Ta", "Ta", "Os", "Ta", "Ta", "Ta", "Ta", "Ta", "Ta", "Ta", "Ta", "Ta", "Ta", "Ta", "Ta", "Ta", "Ta", "Ta", "Ta", "Ta", "Ta", "Ta", "Ta", "Ta", "Ta", "Ta", "Ta", "Ta", "Ta"], "cell": [[9.348517, 0.0, 0.0], [0.0, 5.481054, 0.0], [0.0, 0.0, 28.438871]], "positions": [[5.856841, 3.302379, 22.041894], [8.193997, 1.715108, 22.112537], [5.860381, 0.328611, 23.313931], [8.193997, 4.245292, 23.795267], [5.856873, 2.803802, 24.66852], [8.193997, 1.286843, 25.275695], [5.866753, 5.299826, 26.025784], [8.193997, 3.800079, 26.719051], [5.864899, 2.310449, 27.425436], [8.193997, 0.824405, 28.17111], [1.196731, 4.797586, 0.361728], [3.519739, 3.321064, 1.093472], [1.133666, 1.800221, 1.781427], [3.519739, 0.349562, 2.490488], [1.139967, 4.358828, 3.17365], [3.519739, 2.857874, 3.842621], [1.195611, 1.394129, 4.656192], [3.519739, 5.329579, 5.211002], [1.172318, 3.915852, 6.214035], [3.519739, 2.330889, 6.487657], [5.854955, 0.511297, 20.69995], [3.519739, 4.399444, 20.524642], [5.857886, 2.985716, 19.42415], [3.519739, 1.428547, 18.898099], [5.856967, -0.026463, 18.061601], [3.519739, 3.944101, 17.432469], [5.857436, 2.460532, 16.697697], [3.519739, 0.970283, 15.990785], [5.857512, 4.944509, 15.29146], [3.519739, 3.460496, 14.579521], [5.857763, 1.952016, 13.885356], [3.519739, 0.464928, 13.179437], [5.857988, 4.446635, 12.465676], [3.519739, 2.949137, 11.786925], [5.858562, 1.480172, 11.012009], [3.519739, 5.430707, 10.437622], [5.857399, 3.993137, 9.514246], [3.519739, 2.418784, 9.094213], [5.861654, 1.062688, 7.80983], [3.519739, 4.956515, 7.825182], [1.182637, 3.302379, 22.041894], [3.519739, 1.71264, 22.118545], [1.179097, 0.328611, 23.313931], [3.519739, 4.247579, 23.785763], [1.182605, 2.803802, 24.66852], [3.519739, 1.286657, 25.270681], [1.172725, 5.299826, 26.025784], [3.519739, 3.807837, 26.706076], [1.174579, 2.310449, 27.425436], [3.519739, 0.831944, 28.135924], [5.842747, 4.797586, 0.361728], [8.193997, 3.385921, 1.087253], [5.905812, 1.800221, 1.781427], [8.193997, 0.341617, 2.476637], [5.899511, 4.358828, 3.17365], [8.193997, 2.788281, 3.814353], [5.843867, 1.394129, 4.656192], [8.193997, 5.336756, 5.147339], [5.86716, 3.915852, 6.214035], [8.193997, 2.329045, 6.467016], [1.184523, 0.511297, 20.69995], [8.193997, 4.405052, 20.532286], [1.181592, 2.985716, 19.42415], [8.193997, 1.429134, 18.898101], [1.182511, -0.026463, 18.061601], [8.193997, 3.944986, 17.433211], [1.182042, 2.460532, 16.697697], [8.193997, 0.970649, 15.989642], [1.181966, 4.944509, 15.29146], [8.193997, 3.461284, 14.57734], [1.181715, 1.952016, 13.885356], [8.193997, 0.465839, 13.174467], [1.18149, 4.446635, 12.465676], [8.193997, 2.950955, 11.781262], [1.180915, 1.480172, 11.012009], [8.193997, 5.43329, 10.425436], [1.182079, 3.993137, 9.514246], [8.193997, 2.426164, 9.08214], [1.177824, 1.062688, 7.80983], [8.193997, 4.955252, 7.806328]]}, "relaxed_by_dft_angstrom": {"symbols": ["Ta", "Ta", "Ta", "Ta", "Ta", "Ta", "Ta", "Ta", "Ta", "Ta", "Ta", "Ta", "Ta", "Ta", "Ta", "Ta", "Ta", "Ta", "Ta", "Ta", "Ta", "Ta", "Ta", "Ta", "Ta", "Ta", "Ta", "Ta", "Ta", "Ta", "Ta", "Ta", "Ta", "Ta", "Ta", "Ta", "Ta", "Ta", "Ta", "Ta", "Ta", "Ta", "Ta", "Ta", "Ta", "Ta", "Ta", "Ta", "Ta", "Ta", "Ta", "Ta", "Ta", "Os", "Ta", "Ta", "Ta", "Ta", "Ta", "Ta", "Ta", "Ta", "Ta", "Ta", "Ta", "Ta", "Ta", "Ta", "Ta", "Ta", "Ta", "Ta", "Ta", "Ta", "Ta", "Ta", "Ta", "Ta", "Ta", "Ta"], "cell": [[9.348517, 0.0, 0.0], [0.0, 5.481054, 0.0], [0.0, 0.0, 28.438871]], "positions": [[5.857401, 3.289088, 22.032764], [8.193997, 1.701032, 22.127842], [5.862665, 0.311891, 23.308671], [8.193997, 4.230883, 23.795126], [5.855022, 2.791504, 24.664069], [8.193997, 1.281049, 25.281006], [5.862649, 5.288954, 26.023053], [8.193997, 3.80533, 26.724641], [5.863591, 2.303799, 27.423479], [8.193997, 0.82654, 28.171453], [1.199453, 4.796656, 0.361996], [3.519739, 3.309646, 1.083541], [1.137963, 1.797669, 1.788991], [3.519739, 0.330721, 2.479411], [1.141871, 4.342783, 3.186723], [3.519739, 2.833457, 3.84179], [1.197158, 1.374274, 4.658937], [3.519739, 5.308701, 5.2002], [1.175441, 3.886078, 6.220833], [3.519739, 2.314622, 6.494855], [5.855606, 0.520879, 20.693151], [3.519739, 4.411046, 20.534672], [5.857813, 2.99987, 19.419149], [3.519739, 1.441061, 18.899421], [5.856785, -0.014255, 18.057924], [3.519739, 3.953867, 17.431982], [5.858008, 2.471035, 16.694906], [3.519739, 0.978501, 15.991448], [5.858624, 4.955291, 15.290831], [3.519739, 3.470368, 14.582321], [5.858484, 1.964247, 13.88629], [3.519739, 0.479761, 13.178172], [5.859609, 4.459552, 12.467063], [3.519739, 2.96653, 11.789372], [5.858436, 1.496229, 11.018512], [3.519739, 5.447578, 10.429446], [5.858749, 4.016987, 9.515534], [3.519739, 2.438831, 9.102289], [5.859015, 1.077288, 7.849668], [3.519739, 4.973397, 7.812523], [1.182077, 3.289088, 22.032764], [3.519739, 1.701793, 22.128666], [1.176813, 0.311891, 23.308671], [3.519739, 4.231513, 23.782861], [1.184456, 2.791504, 24.664069], [3.519739, 1.275298, 25.265919], [1.176829, 5.288954, 26.023053], [3.519739, 3.798087, 26.701239], [1.175887, 2.303799, 27.423479], [3.519739, 0.823946, 28.122422], [5.840024, 4.796656, 0.361996], [8.193997, 3.377324, 1.086179], [5.901515, 1.797669, 1.788991], [8.193997, 0.327255, 2.463598], [5.897606, 4.342783, 3.186723], [8.193997, 2.765895, 3.810497], [5.84232, 1.374274, 4.658937], [8.193997, 5.296965, 5.133436], [5.864037, 3.886078, 6.220833], [8.193997, 2.29388, 6.457764], [1.183872, 0.520879, 20.693151], [8.193997, 4.419081, 20.552585], [1.181664, 2.99987, 19.419149], [8.193997, 1.440356, 18.901259], [1.182693, -0.014255, 18.057924], [8.193997, 3.95491, 17.434537], [1.18147, 2.471035, 16.694906], [8.193997, 0.97841, 15.991634], [1.180854, 4.955291, 15.290831], [8.193997, 3.470359, 14.580877], [1.180994, 1.964247, 13.88629], [8.193997, 0.480401, 13.172847], [1.179868, 4.459552, 12.467063], [8.193997, 2.968417, 11.774006], [1.181041, 1.496229, 11.018512], [8.193997, 5.455551, 10.410405], [1.180729, 4.016987, 9.515534], [8.193997, 2.448772, 9.077021], [1.180463, 1.077288, 7.849668], [8.193997, 4.967585, 7.782389]]}}, {"cell": "Σ11(332) tilt boundary with one Os", "site": "in place of one Ta, 0.0 Å from site 1, with like sites only 3.05 Å apart, 12 neighbours at 2.56–3.25 Å and the next at 4.29", "energy_from_the_grain_eV": 0.254, "k_mesh": [4, 6, 1], "energy_eV": -796991.9227965766, "stress_GPa": [[-0.6707, -0.0, -0.0], [-0.0, 0.445, -0.0208], [-0.0, -0.0208, 1.299]], "total_site_moment_bohr_magnetons": 0.0, "start_made_by": "relaxation in the learned potential PET-OMat", "start_angstrom": {"symbols": ["Ta", "Ta", "Ta", "Ta", "Ta", "Ta", "Ta", "Ta", "Ta", "Ta", "Ta", "Ta", "Ta", "Ta", "Ta", "Ta", "Ta", "Ta", "Ta", "Ta", "Ta", "Ta", "Ta", "Ta", "Ta", "Ta", "Ta", "Ta", "Ta", "Ta", "Ta", "Ta", "Ta", "Ta", "Ta", "Ta", "Ta", "Ta", "Ta", "Ta", "Ta", "Ta", "Ta", "Ta", "Ta", "Ta", "Ta", "Ta", "Ta", "Ta", "Ta", "Ta", "Ta", "Ta", "Ta", "Ta", "Ta", "Ta", "Ta", "Os", "Ta", "Ta", "Ta", "Ta", "Ta", "Ta", "Ta", "Ta", "Ta", "Ta", "Ta", "Ta", "Ta", "Ta", "Ta", "Ta", "Ta", "Ta", "Ta", "Ta"], "cell": [[9.348517, 0.0, 0.0], [0.0, 5.481054, 0.0], [0.0, 0.0, 28.438871]], "positions": [[5.85626, 3.20264, 21.973048], [8.193997, 1.613196, 22.225331], [5.857417, 0.188943, 23.249877], [8.193997, 4.130791, 23.812643], [5.857097, 2.66478, 24.621393], [8.193997, 1.167266, 25.275827], [5.858281, 5.158126, 25.991937], [8.193997, 3.673929, 26.708586], [5.858795, 2.165559, 27.406357], [8.193997, 0.682862, 28.121766], [1.180322, 4.658273, 0.371811], [3.519739, 3.166107, 1.07439], [1.170654, 1.675663, 1.796574], [3.519739, 0.172409, 2.461688], [1.179818, 4.181433, 3.241058], [3.519739, 2.636316, 3.808423], [1.193446, 1.20729, 4.73735], [3.519739, 5.10719, 5.145501], [1.058748, 3.732329, 6.434484], [3.519739, 2.205529, 6.413711], [5.85682, 0.588356, 20.633881], [3.519739, 4.480468, 20.641387], [5.857496, 3.133146, 19.360495], [3.519739, 1.560818, 18.936971], [5.857117, 0.12525, 18.014219], [3.519739, 4.074491, 17.439765], [5.857524, 2.610472, 16.662216], [3.519739, 1.111881, 15.986853], [5.858677, 5.099517, 15.270569], [3.519739, 3.612009, 14.565853], [5.859177, 2.108438, 13.870142], [3.519739, 0.625409, 13.160413], [5.86044, 4.603169, 12.464815], [3.519739, 3.120161, 11.749291], [5.870202, 1.634238, 11.032651], [3.519739, 5.617116, 10.379397], [5.860337, 4.142819, 9.578075], [3.519739, 2.59394, 9.0148], [5.848698, 1.181011, 8.011943], [3.519739, 5.057824, 7.745031], [1.183217, 3.20264, 21.973048], [3.519739, 1.610901, 22.227625], [1.182061, 0.188943, 23.249877], [3.519739, 4.129748, 23.811702], [1.18238, 2.66478, 24.621393], [3.519739, 1.165261, 25.276552], [1.181197, 5.158126, 25.991937], [3.519739, 3.672521, 26.70746], [1.180682, 2.165559, 27.406357], [3.519739, 0.679437, 28.114587], [5.859155, 4.658273, 0.371811], [8.193997, 3.166349, 1.084825], [5.868823, 1.675663, 1.796574], [8.193997, 0.172501, 2.481346], [5.85966, 4.181433, 3.241058], [8.193997, 2.676472, 3.876558], [5.846032, 1.20729, 4.73735], [8.193997, 5.189858, 5.153556], [5.980729, 3.732329, 6.434484], [8.193997, 2.23431, 6.404062], [1.182657, 0.588356, 20.633881], [8.193997, 4.48072, 20.643357], [1.181982, 3.133146, 19.360495], [8.193997, 1.56087, 18.936159], [1.182361, 0.12525, 18.014219], [8.193997, 4.075534, 17.438243], [1.181953, 2.610472, 16.662216], [8.193997, 1.113856, 15.986062], [1.1808, 5.099517, 15.270569], [8.193997, 3.613974, 14.562507], [1.1803, 2.108438, 13.870142], [8.193997, 0.63017, 13.150452], [1.179038, 4.603169, 12.464815], [8.193997, 3.121446, 11.732931], [1.169275, 1.634238, 11.032651], [8.193997, 5.621113, 10.350797], [1.179141, 4.142819, 9.578075], [8.193997, 2.642284, 8.93441], [1.19078, 1.181011, 8.011943], [8.193997, 5.148422, 7.72004]]}, "relaxed_by_dft_angstrom": {"symbols": ["Ta", "Ta", "Ta", "Ta", "Ta", "Ta", "Ta", "Ta", "Ta", "Ta", "Ta", "Ta", "Ta", "Ta", "Ta", "Ta", "Ta", "Ta", "Ta", "Ta", "Ta", "Ta", "Ta", "Ta", "Ta", "Ta", "Ta", "Ta", "Ta", "Ta", "Ta", "Ta", "Ta", "Ta", "Ta", "Ta", "Ta", "Ta", "Ta", "Ta", "Ta", "Ta", "Ta", "Ta", "Ta", "Ta", "Ta", "Ta", "Ta", "Ta", "Ta", "Ta", "Ta", "Ta", "Ta", "Ta", "Ta", "Ta", "Ta", "Os", "Ta", "Ta", "Ta", "Ta", "Ta", "Ta", "Ta", "Ta", "Ta", "Ta", "Ta", "Ta", "Ta", "Ta", "Ta", "Ta", "Ta", "Ta", "Ta", "Ta"], "cell": [[9.348517, 0.0, 0.0], [0.0, 5.481054, 0.0], [0.0, 0.0, 28.438871]], "positions": [[5.85698, 3.272738, 22.008715], [8.193997, 1.685194, 22.148283], [5.856374, 0.275036, 23.28267], [8.193997, 4.200554, 23.801028], [5.855939, 2.74893, 24.643761], [8.193997, 1.238006, 25.267609], [5.856889, 5.237504, 26.009014], [8.193997, 3.749551, 26.71012], [5.855845, 2.249239, 27.418497], [8.193997, 0.765091, 28.114325], [1.181489, 4.745906, 0.381526], [3.519739, 3.254954, 1.09718], [1.173532, 1.759902, 1.803605], [3.519739, 0.262987, 2.49502], [1.178171, 4.254716, 3.245198], [3.519739, 2.732205, 3.85902], [1.197652, 1.268275, 4.683787], [3.519739, 5.199293, 5.196831], [1.07676, 3.774126, 6.345707], [3.519739, 2.261606, 6.465677], [5.856895, 0.552837, 20.666982], [3.519739, 4.445533, 20.583975], [5.85689, 3.042822, 19.396335], [3.519739, 1.480813, 18.895566], [5.85706, 0.034152, 18.035947], [3.519739, 4.001243, 17.426275], [5.856232, 2.526387, 16.677609], [3.519739, 1.038097, 15.979772], [5.858235, 5.018438, 15.273708], [3.519739, 3.536665, 14.563699], [5.859352, 2.034043, 13.870165], [3.519739, 0.552087, 13.162015], [5.860546, 4.530644, 12.45971], [3.519739, 3.039306, 11.758624], [5.864958, 1.56738, 11.007628], [3.519739, 5.528604, 10.401457], [5.862181, 4.068173, 9.541102], [3.519739, 2.500872, 9.052266], [5.882185, 1.106728, 7.866487], [3.519739, 5.009394, 7.801803], [1.182497, 3.272738, 22.008715], [3.519739, 1.686552, 22.147769], [1.183104, 0.275036, 23.28267], [3.519739, 4.200996, 23.801775], [1.183538, 2.74893, 24.643761], [3.519739, 1.237701, 25.274357], [1.182589, 5.237504, 26.009014], [3.519739, 3.749848, 26.713498], [1.183633, 2.249239, 27.418497], [3.519739, 0.761396, 28.124347], [5.857989, 4.745906, 0.381526], [8.193997, 3.255031, 1.092149], [5.865946, 1.759902, 1.803605], [8.193997, 0.257455, 2.50099], [5.861307, 4.254716, 3.245198], [8.193997, 2.763709, 3.900812], [5.841826, 1.268275, 4.683787], [8.193997, 5.270355, 5.190507], [5.962718, 3.774126, 6.345707], [8.193997, 2.264391, 6.427423], [1.182582, 0.552837, 20.666982], [8.193997, 4.446051, 20.583807], [1.182588, 3.042822, 19.396335], [8.193997, 1.480008, 18.90013], [1.182417, 0.034152, 18.035947], [8.193997, 3.997177, 17.425789], [1.183245, 2.526387, 16.677609], [8.193997, 1.037428, 15.981957], [1.181243, 5.018438, 15.273708], [8.193997, 3.535342, 14.567835], [1.180125, 2.034043, 13.870165], [8.193997, 0.55113, 13.161213], [1.178932, 4.530644, 12.45971], [8.193997, 3.034356, 11.745382], [1.17452, 1.56738, 11.007628], [8.193997, 5.536495, 10.388895], [1.177296, 4.068173, 9.541102], [8.193997, 2.528447, 8.978346], [1.157292, 1.106728, 7.866487], [8.193997, 5.026489, 7.782821]]}}, {"cell": "clean Σ5(310) tilt boundary", "k_mesh": [3, 3, 2], "energy_eV": -1073966.1591123475, "stress_GPa": [[4.445, -0.6152, -0.0], [-0.6152, 2.4712, -0.0], [-0.0, -0.0, -0.3537]], "total_site_moment_bohr_magnetons": 0.0, "start_made_by": "relaxation in the learned potential PET-OMat", "start_angstrom": {"symbols": ["Ta", "Ta", "Ta", "Ta", "Ta", "Ta", "Ta", "Ta", "Ta", "Ta", "Ta", "Ta", "Ta", "Ta", "Ta", "Ta", "Ta", "Ta", "Ta", "Ta", "Ta", "Ta", "Ta", "Ta", "Ta", "Ta", "Ta", "Ta", "Ta", "Ta", "Ta", "Ta", "Ta", "Ta", "Ta", "Ta", "Ta", "Ta", "Ta", "Ta", "Ta", "Ta", "Ta", "Ta", "Ta", "Ta", "Ta", "Ta", "Ta", "Ta", "Ta", "Ta", "Ta", "Ta", "Ta", "Ta", "Ta", "Ta", "Ta", "Ta", "Ta", "Ta", "Ta", "Ta", "Ta", "Ta", "Ta", "Ta", "Ta", "Ta", "Ta", "Ta", "Ta", "Ta", "Ta", "Ta", "Ta", "Ta", "Ta", "Ta", "Ta", "Ta", "Ta", "Ta", "Ta", "Ta", "Ta", "Ta", "Ta", "Ta", "Ta", "Ta", "Ta", "Ta", "Ta", "Ta", "Ta", "Ta", "Ta", "Ta", "Ta", "Ta", "Ta", "Ta", "Ta", "Ta", "Ta", "Ta"], "cell": [[9.9156, 0.0, 0.0], [0.0, 10.45196, 0.0], [0.0, 0.0, 19.384134]], "positions": [[1.905677, 3.169323, 15.113275], [3.270764, 1.072866, 16.340495], [3.306898, 4.195458, 17.277204], [1.675744, 2.128927, 18.342843], [9.922451, 0.007897, 19.390489], [3.295758, 3.112848, 1.054], [1.664604, 1.046316, 2.11964], [1.700738, 4.168909, 3.056348], [3.065825, 2.072451, 4.283569], [1.079377, 0.556333, 13.975636], [4.097064, 3.685856, 12.748415], [2.480598, 1.582468, 11.811707], [2.502044, 4.741917, 10.746067], [0.833151, 2.620887, 9.698422], [2.469458, 0.499858, 8.650776], [2.490904, 3.659306, 7.585136], [0.874438, 1.555919, 6.648428], [3.892125, 4.685441, 5.421208], [3.558277, 8.395303, 15.113275], [4.923364, 6.298846, 16.340495], [4.959498, 9.421438, 17.277204], [3.328344, 7.354907, 18.342843], [1.659451, 5.233877, 19.390489], [4.948358, 8.338828, 1.054], [3.317204, 6.272296, 2.11964], [3.353338, 9.394889, 3.056348], [4.718425, 7.298431, 4.283569], [2.731977, 5.782313, 13.975636], [5.749664, 8.911836, 12.748415], [4.133198, 6.808448, 11.811707], [4.154644, 9.967897, 10.746067], [2.485751, 7.846867, 9.698422], [4.122058, 5.725838, 8.650776], [4.143504, 8.885286, 7.585136], [2.527038, 6.781899, 6.648428], [5.544725, 9.911421, 5.421208], [5.210877, 3.169323, 15.113275], [6.575964, 1.072866, 16.340495], [6.612098, 4.195458, 17.277204], [4.980944, 2.128927, 18.342843], [3.312051, 0.007897, 19.390489], [6.600958, 3.112848, 1.054], [4.969804, 1.046316, 2.11964], [5.005938, 4.168909, 3.056348], [6.371025, 2.072451, 4.283569], [4.384577, 0.556333, 13.975636], [7.402264, 3.685856, 12.748415], [5.785798, 1.582468, 11.811707], [5.807244, 4.741917, 10.746067], [4.138351, 2.620887, 9.698422], [5.774658, 0.499858, 8.650776], [5.796104, 3.659306, 7.585136], [4.179638, 1.555919, 6.648428], [7.197325, 4.685441, 5.421208], [6.863477, 8.395303, 15.113275], [8.228564, 6.298846, 16.340495], [8.264698, 9.421438, 17.277204], [6.633544, 7.354907, 18.342843], [4.964651, 5.233877, 19.390489], [8.253558, 8.338828, 1.054], [6.622404, 6.272296, 2.11964], [6.658538, 9.394889, 3.056348], [8.023625, 7.298431, 4.283569], [6.037177, 5.782313, 13.975636], [9.054864, 8.911836, 12.748415], [7.438398, 6.808448, 11.811707], [7.459844, 9.967897, 10.746067], [5.790951, 7.846867, 9.698422], [7.427258, 5.725838, 8.650776], [7.448704, 8.885286, 7.585136], [5.832238, 6.781899, 6.648428], [8.849925, 9.911421, 5.421208], [8.516077, 3.169323, 15.113275], [9.881164, 1.072866, 16.340495], [9.917298, 4.195458, 17.277204], [8.286144, 2.128927, 18.342843], [6.617251, 0.007897, 19.390489], [9.906158, 3.112848, 1.054], [8.275004, 1.046316, 2.11964], [8.311138, 4.168909, 3.056348], [9.676225, 2.072451, 4.283569], [7.689777, 0.556333, 13.975636], [0.791864, 3.685856, 12.748415], [9.090998, 1.582468, 11.811707], [9.112444, 4.741917, 10.746067], [7.443551, 2.620887, 9.698422], [9.079858, 0.499858, 8.650776], [9.101304, 3.659306, 7.585136], [7.484838, 1.555919, 6.648428], [0.586925, 4.685441, 5.421208], [0.253077, 8.395303, 15.113275], [1.618164, 6.298846, 16.340495], [1.654298, 9.421438, 17.277204], [0.023144, 7.354907, 18.342843], [8.269851, 5.233877, 19.390489], [1.643158, 8.338828, 1.054], [9.927604, 6.272296, 2.11964], [0.048138, 9.394889, 3.056348], [1.413225, 7.298431, 4.283569], [9.342377, 5.782313, 13.975636], [2.444464, 8.911836, 12.748415], [0.827998, 6.808448, 11.811707], [0.849444, 9.967897, 10.746067], [9.096151, 7.846867, 9.698422], [0.816858, 5.725838, 8.650776], [0.838304, 8.885286, 7.585136], [9.137438, 6.781899, 6.648428], [2.239525, 9.911421, 5.421208]]}, "relaxed_by_dft_angstrom": {"symbols": ["Ta", "Ta", "Ta", "Ta", "Ta", "Ta", "Ta", "Ta", "Ta", "Ta", "Ta", "Ta", "Ta", "Ta", "Ta", "Ta", "Ta", "Ta", "Ta", "Ta", "Ta", "Ta", "Ta", "Ta", "Ta", "Ta", "Ta", "Ta", "Ta", "Ta", "Ta", "Ta", "Ta", "Ta", "Ta", "Ta", "Ta", "Ta", "Ta", "Ta", "Ta", "Ta", "Ta", "Ta", "Ta", "Ta", "Ta", "Ta", "Ta", "Ta", "Ta", "Ta", "Ta", "Ta", "Ta", "Ta", "Ta", "Ta", "Ta", "Ta", "Ta", "Ta", "Ta", "Ta", "Ta", "Ta", "Ta", "Ta", "Ta", "Ta", "Ta", "Ta", "Ta", "Ta", "Ta", "Ta", "Ta", "Ta", "Ta", "Ta", "Ta", "Ta", "Ta", "Ta", "Ta", "Ta", "Ta", "Ta", "Ta", "Ta", "Ta", "Ta", "Ta", "Ta", "Ta", "Ta", "Ta", "Ta", "Ta", "Ta", "Ta", "Ta", "Ta", "Ta", "Ta", "Ta", "Ta", "Ta"], "cell": [[9.9156, 0.0, 0.0], [0.0, 10.45196, 0.0], [0.0, 0.0, 19.384134]], "positions": [[1.894236, 3.07881, 15.076923], [3.283706, 1.064273, 16.367725], [3.313852, 4.16955, 17.258926], [1.668382, 2.124021, 18.364263], [9.922451, 0.007897, 19.390489], [3.30312, 3.117753, 1.03258], [1.65765, 1.072225, 2.137918], [1.687796, 4.177501, 3.029118], [3.077266, 2.162964, 4.31992], [1.067936, 0.46582, 14.011987], [4.110006, 3.677263, 12.721185], [2.487552, 1.55656, 11.829985], [2.494682, 4.737011, 10.724647], [0.833151, 2.620887, 9.698422], [2.47682, 0.504763, 8.672196], [2.48395, 3.685215, 7.566859], [0.861496, 1.564511, 6.675658], [3.903566, 4.775954, 5.384856], [3.546836, 8.30479, 15.076923], [4.936306, 6.290253, 16.367725], [4.966452, 9.39553, 17.258926], [3.320982, 7.350001, 18.364263], [1.659451, 5.233877, 19.390489], [4.95572, 8.343733, 1.03258], [3.31025, 6.298205, 2.137918], [3.340396, 9.403481, 3.029118], [4.729866, 7.388944, 4.31992], [2.720536, 5.6918, 14.011987], [5.762606, 8.903243, 12.721185], [4.140152, 6.78254, 11.829985], [4.147282, 9.962991, 10.724647], [2.485751, 7.846867, 9.698422], [4.12942, 5.730743, 8.672196], [4.13655, 8.911195, 7.566859], [2.514096, 6.790491, 6.675658], [5.556166, 10.001934, 5.384856], [5.199436, 3.07881, 15.076923], [6.588906, 1.064273, 16.367725], [6.619052, 4.16955, 17.258926], [4.973582, 2.124021, 18.364263], [3.312051, 0.007897, 19.390489], [6.60832, 3.117753, 1.03258], [4.96285, 1.072225, 2.137918], [4.992996, 4.177501, 3.029118], [6.382466, 2.162964, 4.31992], [4.373136, 0.46582, 14.011987], [7.415206, 3.677263, 12.721185], [5.792752, 1.55656, 11.829985], [5.799882, 4.737011, 10.724647], [4.138351, 2.620887, 9.698422], [5.78202, 0.504763, 8.672196], [5.78915, 3.685215, 7.566859], [4.166696, 1.564511, 6.675658], [7.208766, 4.775954, 5.384856], [6.852036, 8.30479, 15.076923], [8.241506, 6.290253, 16.367725], [8.271652, 9.39553, 17.258926], [6.626182, 7.350001, 18.364263], [4.964651, 5.233877, 19.390489], [8.26092, 8.343733, 1.03258], [6.61545, 6.298205, 2.137918], [6.645596, 9.403481, 3.029118], [8.035066, 7.388944, 4.31992], [6.025736, 5.6918, 14.011987], [9.067806, 8.903243, 12.721185], [7.445352, 6.78254, 11.829985], [7.452482, 9.962991, 10.724647], [5.790951, 7.846867, 9.698422], [7.43462, 5.730743, 8.672196], [7.44175, 8.911195, 7.566859], [5.819296, 6.790491, 6.675658], [8.861366, 10.001934, 5.384856], [8.504636, 3.07881, 15.076923], [9.894106, 1.064273, 16.367725], [9.924252, 4.16955, 17.258926], [8.278782, 2.124021, 18.364263], [6.617251, 0.007897, 19.390489], [9.91352, 3.117753, 1.03258], [8.26805, 1.072225, 2.137918], [8.298196, 4.177501, 3.029118], [9.687666, 2.162964, 4.31992], [7.678336, 0.46582, 14.011987], [0.804806, 3.677263, 12.721185], [9.097952, 1.55656, 11.829985], [9.105082, 4.737011, 10.724647], [7.443551, 2.620887, 9.698422], [9.08722, 0.504763, 8.672196], [9.09435, 3.685215, 7.566859], [7.471896, 1.564511, 6.675658], [0.598366, 4.775954, 5.384856], [0.241636, 8.30479, 15.076923], [1.631106, 6.290253, 16.367725], [1.661252, 9.39553, 17.258926], [0.015782, 7.350001, 18.364263], [8.269851, 5.233877, 19.390489], [1.65052, 8.343733, 1.03258], [9.92065, 6.298205, 2.137918], [0.035196, 9.403481, 3.029118], [1.424666, 7.388944, 4.31992], [9.330936, 5.6918, 14.011987], [2.457406, 8.903243, 12.721185], [0.834952, 6.78254, 11.829985], [0.842082, 9.962991, 10.724647], [9.096151, 7.846867, 9.698422], [0.82422, 5.730743, 8.672196], [0.83135, 8.911195, 7.566859], [9.124496, 6.790491, 6.675658], [2.250966, 10.001934, 5.384856]]}}, {"cell": "Σ5(310) tilt boundary with one Os", "site": "in place of one Ta, 0.1 Å from site 2, 13 neighbours at 2.59–3.40 Å and the next at 4.50", "energy_from_the_grain_eV": 0.039, "k_mesh": [3, 3, 2], "energy_eV": -1075420.921442009, "stress_GPa": [[4.5014, -0.5124, -0.1233], [-0.5124, 2.6928, 0.0805], [-0.1233, 0.0805, 0.1774]], "total_site_moment_bohr_magnetons": 0.0, "start_made_by": "relaxation in the learned potential PET-OMat", "start_angstrom": {"symbols": ["Ta", "Ta", "Ta", "Ta", "Ta", "Ta", "Ta", "Ta", "Ta", "Ta", "Ta", "Ta", "Ta", "Ta", "Ta", "Ta", "Os", "Ta", "Ta", "Ta", "Ta", "Ta", "Ta", "Ta", "Ta", "Ta", "Ta", "Ta", "Ta", "Ta", "Ta", "Ta", "Ta", "Ta", "Ta", "Ta", "Ta", "Ta", "Ta", "Ta", "Ta", "Ta", "Ta", "Ta", "Ta", "Ta", "Ta", "Ta", "Ta", "Ta", "Ta", "Ta", "Ta", "Ta", "Ta", "Ta", "Ta", "Ta", "Ta", "Ta", "Ta", "Ta", "Ta", "Ta", "Ta", "Ta", "Ta", "Ta", "Ta", "Ta", "Ta", "Ta", "Ta", "Ta", "Ta", "Ta", "Ta", "Ta", "Ta", "Ta", "Ta", "Ta", "Ta", "Ta", "Ta", "Ta", "Ta", "Ta", "Ta", "Ta", "Ta", "Ta", "Ta", "Ta", "Ta", "Ta", "Ta", "Ta", "Ta", "Ta", "Ta", "Ta", "Ta", "Ta", "Ta", "Ta", "Ta", "Ta"], "cell": [[9.9156, 0.0, 0.0], [0.0, 10.45196, 0.0], [0.0, 0.0, 19.384134]], "positions": [[1.891145, 3.08892, 15.078035], [3.281939, 1.07288, 16.371344], [3.311213, 4.176546, 17.264908], [1.663376, 2.130463, 18.374781], [9.915902, 0.015202, 19.400219], [3.299361, 3.131084, 1.030222], [1.670814, 1.076018, 2.166028], [1.677146, 4.207038, 3.005512], [2.952372, 2.273129, 4.389119], [1.071833, 0.464458, 14.01553], [4.112772, 3.674759, 12.71644], [2.499396, 1.543373, 11.825107], [2.501572, 4.725901, 10.709356], [0.837562, 2.624099, 9.73795], [2.474029, 0.511278, 8.653005], [2.462242, 3.616429, 7.526047], [0.840846, 1.591273, 6.765325], [3.963309, 4.777838, 5.41419], [3.540068, 8.31644, 15.087038], [4.937275, 6.298956, 16.371613], [4.961707, 9.405118, 17.270795], [3.318363, 7.362845, 18.377371], [1.653887, 5.248902, 19.404519], [4.936595, 8.360302, 1.055423], [3.303313, 6.331521, 2.151735], [3.349309, 9.406641, 3.103465], [4.822601, 7.365216, 4.293171], [2.723784, 5.699018, 14.016414], [5.761708, 8.894421, 12.723324], [4.142318, 6.772904, 11.817558], [4.15364, 9.954721, 10.716717], [2.493097, 7.849154, 9.688685], [4.123637, 5.717424, 8.659209], [4.115183, 8.919643, 7.542705], [2.515331, 6.771169, 6.655544], [5.6793, 9.957718, 5.431471], [5.199398, 3.085142, 15.078084], [6.585993, 1.070135, 16.37182], [6.615896, 4.177402, 17.263058], [4.968807, 2.129938, 18.372479], [3.306172, 0.019905, 19.405803], [6.607584, 3.122525, 1.0459], [4.930608, 1.088485, 2.163922], [4.986234, 4.197961, 3.022144], [6.353281, 2.194343, 4.339281], [4.374395, 0.468766, 14.013132], [7.417035, 3.66961, 12.719837], [5.795945, 1.547104, 11.82658], [5.802587, 4.725734, 10.719946], [4.138096, 2.608088, 9.689793], [5.788366, 0.492224, 8.658476], [5.798084, 3.654001, 7.557253], [4.183304, 1.522233, 6.63819], [7.192896, 4.797782, 5.389969], [6.845566, 8.311775, 15.084355], [8.242814, 6.297648, 16.366729], [8.268275, 9.401778, 17.263927], [6.62356, 7.356971, 18.367215], [4.962158, 5.243713, 19.395246], [8.25536, 8.350877, 1.027737], [6.633903, 6.296359, 2.132447], [6.641121, 9.425988, 3.01629], [8.019559, 7.410451, 4.332255], [6.030642, 5.691153, 14.015172], [9.068376, 8.893302, 12.725819], [7.450669, 6.772528, 11.826248], [7.456215, 9.953303, 10.728387], [5.791018, 7.838503, 9.700161], [7.443816, 5.707398, 8.673557], [7.464191, 8.891122, 7.589127], [5.821424, 6.792743, 6.694787], [8.922016, 9.959229, 5.428789], [8.503581, 3.082754, 15.081557], [9.894595, 1.07066, 16.373481], [9.920345, 4.178749, 17.264265], [8.273415, 2.130534, 18.372494], [6.609004, 0.018395, 19.4062], [9.898431, 3.119062, 1.043743], [8.249568, 1.096959, 2.150356], [8.313265, 4.154209, 3.05819], [9.798358, 2.118719, 4.402062], [7.676812, 0.466327, 14.011561], [0.809514, 3.669002, 12.713412], [9.099713, 1.543614, 11.827129], [9.104628, 4.725219, 10.717239], [7.451795, 2.608893, 9.692817], [9.118803, 0.510628, 8.649911], [9.113687, 3.642408, 7.547439], [7.482777, 1.550671, 6.654406], [0.629668, 4.774827, 5.375811], [0.247959, 8.306716, 15.080835], [1.633355, 6.297961, 16.376459], [1.657627, 9.405224, 17.269992], [0.013669, 7.360222, 18.37282], [8.268017, 5.240618, 19.398651], [1.659657, 8.363751, 1.058415], [9.908399, 6.315054, 2.155163], [0.010719, 9.446133, 3.029084], [1.376106, 7.484508, 4.345465], [9.348303, 5.686438, 14.018984], [2.459819, 8.894019, 12.721076], [0.839002, 6.774051, 11.821217], [0.846179, 9.958592, 10.723171], [9.101754, 7.841584, 9.702952], [0.833504, 5.698845, 8.659188], [0.852162, 8.876123, 7.579383], [9.132741, 6.765196, 6.675389], [2.098753, 10.175461, 5.421524]]}, "relaxed_by_dft_angstrom": {"symbols": ["Ta", "Ta", "Ta", "Ta", "Ta", "Ta", "Ta", "Ta", "Ta", "Ta", "Ta", "Ta", "Ta", "Ta", "Ta", "Ta", "Os", "Ta", "Ta", "Ta", "Ta", "Ta", "Ta", "Ta", "Ta", "Ta", "Ta", "Ta", "Ta", "Ta", "Ta", "Ta", "Ta", "Ta", "Ta", "Ta", "Ta", "Ta", "Ta", "Ta", "Ta", "Ta", "Ta", "Ta", "Ta", "Ta", "Ta", "Ta", "Ta", "Ta", "Ta", "Ta", "Ta", "Ta", "Ta", "Ta", "Ta", "Ta", "Ta", "Ta", "Ta", "Ta", "Ta", "Ta", "Ta", "Ta", "Ta", "Ta", "Ta", "Ta", "Ta", "Ta", "Ta", "Ta", "Ta", "Ta", "Ta", "Ta", "Ta", "Ta", "Ta", "Ta", "Ta", "Ta", "Ta", "Ta", "Ta", "Ta", "Ta", "Ta", "Ta", "Ta", "Ta", "Ta", "Ta", "Ta", "Ta", "Ta", "Ta", "Ta", "Ta", "Ta", "Ta", "Ta", "Ta", "Ta", "Ta", "Ta"], "cell": [[9.9156, 0.0, 0.0], [0.0, 10.45196, 0.0], [0.0, 0.0, 19.384134]], "positions": [[1.762349, 3.160647, 15.126039], [3.249125, 1.086276, 16.311535], [3.316824, 4.164829, 17.257416], [1.676853, 2.133624, 18.360848], [9.923606, 0.010793, 19.396574], [3.296005, 3.123317, 1.024992], [1.68226, 1.05846, 2.144322], [1.664112, 4.203085, 2.997442], [2.944082, 2.238449, 4.358237], [0.973518, 0.504896, 13.998588], [4.097294, 3.688223, 12.74204], [2.523571, 1.534535, 11.850812], [2.512812, 4.731329, 10.714345], [0.843787, 2.629727, 9.743225], [2.478298, 0.515456, 8.644101], [2.478817, 3.604346, 7.551258], [0.845608, 1.615216, 6.753031], [4.024764, 4.711896, 5.459709], [3.596213, 8.296586, 15.088085], [4.943095, 6.291205, 16.406825], [4.926253, 9.431589, 17.293517], [3.314765, 7.36218, 18.39701], [1.648384, 5.251883, 19.409367], [4.921719, 8.352688, 1.072574], [3.294227, 6.328348, 2.16525], [3.36731, 9.394141, 3.149546], [4.898102, 7.297648, 4.274341], [2.655236, 5.750971, 13.975955], [5.7854, 8.875798, 12.678612], [4.116982, 6.79418, 11.800768], [4.143631, 9.962179, 10.709818], [2.49767, 7.856752, 9.676322], [4.118882, 5.717263, 8.650989], [4.106974, 8.931709, 7.523365], [2.541996, 6.779981, 6.620518], [5.733208, 9.92565, 5.434428], [5.266936, 3.042975, 15.064906], [6.603055, 1.043467, 16.386783], [6.628725, 4.17627, 17.261924], [4.954757, 2.130292, 18.359347], [3.304596, 0.019438, 19.409153], [6.606131, 3.120488, 1.059075], [4.915337, 1.086329, 2.171637], [4.959931, 4.202475, 3.024731], [6.350627, 2.193459, 4.336254], [4.490153, 0.41245, 14.016277], [7.40852, 3.689812, 12.747341], [5.785903, 1.577673, 11.805254], [5.802354, 4.736982, 10.735842], [4.141958, 2.60476, 9.688839], [5.785675, 0.490413, 8.641329], [5.811285, 3.643678, 7.580724], [4.20281, 1.530934, 6.614035], [7.128698, 4.815708, 5.393788], [6.724626, 8.3803, 15.115921], [8.209933, 6.31444, 16.314633], [8.275265, 9.391191, 17.258652], [6.634002, 7.362882, 18.357017], [4.96385, 5.235354, 19.394128], [8.257487, 8.350497, 1.01965], [6.647995, 6.267937, 2.113248], [6.635386, 9.425323, 2.993397], [7.986832, 7.415876, 4.312214], [5.937326, 5.726099, 13.997986], [9.053733, 8.906547, 12.74103], [7.477299, 6.757447, 11.846699], [7.473673, 9.963275, 10.718061], [5.795892, 7.839573, 9.697471], [7.460212, 5.712864, 8.673072], [7.4915, 8.882605, 7.599679], [5.813337, 6.80973, 6.712867], [8.947486, 9.936933, 5.458317], [8.53908, 3.0735, 15.095914], [9.89936, 1.065018, 16.407055], [9.885647, 4.208323, 17.289286], [8.267663, 2.133497, 18.390429], [6.598279, 0.020596, 19.409548], [9.88698, 3.120233, 1.057058], [8.244291, 1.100725, 2.149426], [8.339812, 4.158825, 3.097846], [9.812108, 2.069582, 4.382818], [7.60673, 0.520425, 13.968965], [0.830394, 3.650994, 12.693424], [9.077475, 1.566812, 11.809981], [9.105605, 4.729783, 10.720441], [7.457028, 2.619392, 9.687949], [9.121052, 0.523575, 8.643477], [9.117356, 3.648835, 7.539744], [7.486977, 1.549305, 6.649123], [0.695826, 4.735815, 5.402851], [0.304072, 8.27852, 15.066885], [1.646733, 6.279979, 16.389063], [1.676925, 9.405034, 17.265572], [0.004673, 7.365055, 18.361942], [8.263915, 5.242878, 19.398211], [1.663307, 8.360221, 1.074025], [9.898026, 6.316031, 2.14842], [0.000896, 9.47089, 3.030009], [1.317229, 7.476349, 4.343795], [9.445909, 5.647261, 14.022011], [2.446096, 8.915204, 12.750987], [0.833253, 6.803262, 11.804954], [0.852166, 9.969869, 10.731287], [9.110039, 7.835219, 9.705071], [0.837917, 5.701636, 8.641832], [0.860784, 8.861093, 7.592441], [9.14176, 6.759945, 6.646632], [2.066612, 10.155132, 5.454077]]}}, {"cell": "Σ5(310) tilt boundary with one Os", "site": "in place of one Ta, 0.0 Å from site 4, with like sites only 2.81 Å apart, 14 neighbours at 2.70–3.49 Å and the next at 4.53", "energy_from_the_grain_eV": 0.144, "k_mesh": [3, 3, 2], "energy_eV": -1075420.8208655424, "stress_GPa": [[4.7562, -0.5974, -0.0908], [-0.5974, 2.8907, -0.0199], [-0.0908, -0.0199, 0.0003]], "total_site_moment_bohr_magnetons": 0.0, "start_made_by": "relaxation in the learned potential PET-OMat", "start_angstrom": {"symbols": ["Ta", "Ta", "Ta", "Ta", "Ta", "Ta", "Ta", "Ta", "Ta", "Ta", "Ta", "Ta", "Ta", "Ta", "Ta", "Ta", "Ta", "Ta", "Ta", "Ta", "Ta", "Ta", "Ta", "Ta", "Ta", "Ta", "Ta", "Ta", "Ta", "Ta", "Ta", "Ta", "Ta", "Ta", "Ta", "Ta", "Ta", "Ta", "Ta", "Ta", "Ta", "Ta", "Ta", "Ta", "Ta", "Ta", "Ta", "Ta", "Ta", "Ta", "Ta", "Ta", "Ta", "Ta", "Ta", "Ta", "Ta", "Ta", "Ta", "Ta", "Ta", "Ta", "Ta", "Ta", "Ta", "Ta", "Os", "Ta", "Ta", "Ta", "Ta", "Ta", "Ta", "Ta", "Ta", "Ta", "Ta", "Ta", "Ta", "Ta", "Ta", "Ta", "Ta", "Ta", "Ta", "Ta", "Ta", "Ta", "Ta", "Ta", "Ta", "Ta", "Ta", "Ta", "Ta", "Ta", "Ta", "Ta", "Ta", "Ta", "Ta", "Ta", "Ta", "Ta", "Ta", "Ta", "Ta", "Ta"], "cell": [[9.9156, 0.0, 0.0], [0.0, 10.45196, 0.0], [0.0, 0.0, 19.384134]], "positions": [[1.887259, 3.092188, 15.088374], [3.287597, 1.071691, 16.353951], [3.299436, 4.18678, 17.266216], [1.67564, 2.134262, 18.371561], [9.923192, 0.021491, 19.396598], [3.297133, 3.131052, 1.037376], [1.656249, 1.087061, 2.141533], [1.686284, 4.191356, 3.040863], [3.077473, 2.171408, 4.328213], [0.990101, 0.505484, 13.98862], [4.120445, 3.645041, 12.711388], [2.492418, 1.53869, 11.836958], [2.489466, 4.722524, 10.737757], [0.834692, 2.610122, 9.702021], [2.478653, 0.493709, 8.68151], [2.486589, 3.675221, 7.575575], [0.865117, 1.555548, 6.683893], [3.947467, 4.752622, 5.415227], [3.648746, 8.25903, 15.037707], [4.94955, 6.287263, 16.391031], [4.969989, 9.41172, 17.251847], [3.316474, 7.362703, 18.366088], [1.657011, 5.25076, 19.398671], [4.953667, 8.358659, 1.03701], [3.300729, 6.318589, 2.147092], [3.340707, 9.415741, 3.033938], [4.724368, 7.400661, 4.337568], [2.762592, 5.652091, 14.026752], [5.81093, 8.917915, 12.659159], [4.129466, 6.784505, 11.839222], [4.126547, 9.945918, 10.728052], [2.48509, 7.832341, 9.712557], [4.130345, 5.721034, 8.68645], [4.140342, 8.899236, 7.57996], [2.519676, 6.771595, 6.676782], [5.573506, 9.999182, 5.41134], [5.159393, 3.105899, 15.096019], [6.589316, 1.091488, 16.368644], [6.625143, 4.17622, 17.267047], [4.970058, 2.134577, 18.364256], [3.31138, 0.016792, 19.388873], [6.606385, 3.130933, 1.038706], [4.96165, 1.084899, 2.140378], [4.985963, 4.197159, 3.026876], [6.351088, 2.191616, 4.339073], [4.436664, 0.443036, 14.020255], [7.401748, 3.647065, 12.741806], [5.842676, 1.487709, 11.801369], [5.801377, 4.721109, 10.737876], [4.137646, 2.604193, 9.711479], [5.809347, 0.478339, 8.710534], [5.797317, 3.660495, 7.583076], [4.165704, 1.554509, 6.687631], [7.219977, 4.772828, 5.408468], [6.867649, 8.318136, 15.046315], [8.241463, 6.305433, 16.374918], [8.267201, 9.416173, 17.260257], [6.631075, 7.366853, 18.376369], [4.961778, 5.247493, 19.399545], [8.258103, 8.358448, 1.036465], [6.613505, 6.315219, 2.14536], [6.64331, 9.417649, 3.035919], [8.025023, 7.403757, 4.33797], [5.987523, 5.718659, 14.000469], [9.017744, 8.927706, 12.651921], [7.44445, 6.75234, 11.830381], [7.445457, 9.939417, 10.688358], [5.813721, 7.866774, 9.712991], [7.436222, 5.728749, 8.68611], [7.443429, 8.894754, 7.554444], [5.817529, 6.783297, 6.690915], [8.907316, 9.992745, 5.415611], [8.528733, 3.093095, 15.090791], [9.912848, 1.074351, 16.391099], [9.926703, 4.19001, 17.27017], [8.273773, 2.14101, 18.377586], [6.616884, 0.021541, 19.397068], [9.911521, 3.13344, 1.043383], [8.261213, 1.091312, 2.147594], [8.294262, 4.19164, 3.038577], [9.683026, 2.180523, 4.333486], [7.774067, 0.470238, 14.078339], [0.786061, 3.658495, 12.731241], [9.050893, 1.50731, 11.777062], [9.102589, 4.721976, 10.740602], [7.441419, 2.627377, 9.690351], [9.062414, 0.480309, 8.706133], [9.098703, 3.666029, 7.57745], [7.475419, 1.547195, 6.67734], [0.60187, 4.778171, 5.406269], [0.180166, 8.35616, 15.07271], [1.626079, 6.324106, 16.346157], [1.679519, 9.394666, 17.244765], [0.021218, 7.36702, 18.36085], [8.269388, 5.24887, 19.398213], [1.650238, 8.35875, 1.031652], [9.918716, 6.312575, 2.146361], [0.029099, 9.420134, 3.024264], [1.391326, 7.422385, 4.345187], [9.310602, 5.732341, 14.007152], [2.443553, 8.913077, 12.7582], [0.839853, 6.773612, 11.839994], [0.858655, 9.949088, 10.72569], [9.070367, 7.865186, 9.713049], [0.824608, 5.723136, 8.687489], [0.841645, 8.899298, 7.581175], [9.12694, 6.788234, 6.690261], [2.264355, 10.000851, 5.402352]]}, "relaxed_by_dft_angstrom": {"symbols": ["Ta", "Ta", "Ta", "Ta", "Ta", "Ta", "Ta", "Ta", "Ta", "Ta", "Ta", "Ta", "Ta", "Ta", "Ta", "Ta", "Ta", "Ta", "Ta", "Ta", "Ta", "Ta", "Ta", "Ta", "Ta", "Ta", "Ta", "Ta", "Ta", "Ta", "Ta", "Ta", "Ta", "Ta", "Ta", "Ta", "Ta", "Ta", "Ta", "Ta", "Ta", "Ta", "Ta", "Ta", "Ta", "Ta", "Ta", "Ta", "Ta", "Ta", "Ta", "Ta", "Ta", "Ta", "Ta", "Ta", "Ta", "Ta", "Ta", "Ta", "Ta", "Ta", "Ta", "Ta", "Ta", "Ta", "Os", "Ta", "Ta", "Ta", "Ta", "Ta", "Ta", "Ta", "Ta", "Ta", "Ta", "Ta", "Ta", "Ta", "Ta", "Ta", "Ta", "Ta", "Ta", "Ta", "Ta", "Ta", "Ta", "Ta", "Ta", "Ta", "Ta", "Ta", "Ta", "Ta", "Ta", "Ta", "Ta", "Ta", "Ta", "Ta", "Ta", "Ta", "Ta", "Ta", "Ta", "Ta"], "cell": [[9.9156, 0.0, 0.0], [0.0, 10.45196, 0.0], [0.0, 0.0, 19.384134]], "positions": [[1.823034, 3.147953, 15.122161], [3.278285, 1.079218, 16.33843], [3.302038, 4.187588, 17.278303], [1.696528, 2.130227, 18.370939], [9.939176, 0.013014, 19.393457], [3.309761, 3.123055, 1.035649], [1.68156, 1.071713, 2.134358], [1.705851, 4.176238, 3.051364], [3.110238, 2.141233, 4.318569], [0.902506, 0.553513, 13.960591], [4.117277, 3.659942, 12.697027], [2.490561, 1.53691, 11.847894], [2.481751, 4.732133, 10.723555], [0.816109, 2.619382, 9.70285], [2.471674, 0.501845, 8.689601], [2.471591, 3.689296, 7.575086], [0.840527, 1.559624, 6.709572], [3.982213, 4.723984, 5.425135], [3.720031, 8.240561, 15.037693], [4.976162, 6.26976, 16.409022], [4.973594, 9.424262, 17.26738], [3.328638, 7.357032, 18.370638], [1.668397, 5.247714, 19.404441], [4.964868, 8.350153, 1.043244], [3.302702, 6.317834, 2.154475], [3.353259, 9.400169, 3.056146], [4.774591, 7.369901, 4.322282], [2.75725, 5.682546, 14.002739], [5.797062, 8.884651, 12.666599], [4.101377, 6.807457, 11.807109], [4.115429, 9.955162, 10.737302], [2.464892, 7.849543, 9.710021], [4.117498, 5.739291, 8.684748], [4.117693, 8.910446, 7.578227], [2.513229, 6.771761, 6.660096], [5.541149, 10.011087, 5.394293], [5.12807, 3.106315, 15.089732], [6.59607, 1.092261, 16.356364], [6.657939, 4.159943, 17.240795], [4.979639, 2.13285, 18.355201], [3.326192, 0.009014, 19.387792], [6.624196, 3.12439, 1.037285], [4.975785, 1.065477, 2.13653], [4.991414, 4.201741, 3.015948], [6.302529, 2.204674, 4.347807], [4.492393, 0.419278, 14.027811], [7.36418, 3.651035, 12.784865], [5.83102, 1.496514, 11.800545], [5.804037, 4.731903, 10.744954], [4.134602, 2.606827, 9.71343], [5.807397, 0.482202, 8.705851], [5.796558, 3.664855, 7.59338], [4.159371, 1.562813, 6.698536], [7.174648, 4.786669, 5.399313], [6.815632, 8.360628, 15.081027], [8.242429, 6.313858, 16.348167], [8.267554, 9.412025, 17.26854], [6.651975, 7.360116, 18.367327], [4.979818, 5.240757, 19.39307], [8.268977, 8.34867, 1.031699], [6.639811, 6.298735, 2.133896], [6.658811, 9.402347, 3.040036], [8.066773, 7.372079, 4.307473], [5.888865, 5.759871, 13.966487], [9.004982, 8.935584, 12.658961], [7.447674, 6.744598, 11.852909], [7.440428, 9.9428, 10.70254], [5.801051, 7.873931, 9.708886], [7.423788, 5.747926, 8.693686], [7.429932, 8.90575, 7.552518], [5.801819, 6.793863, 6.705592], [8.942552, 9.954073, 5.425528], [8.637872, 3.028777, 15.077338], [9.941815, 1.042774, 16.413362], [9.925192, 4.204873, 17.284554], [8.284536, 2.134744, 18.378107], [6.627457, 0.020543, 19.3988], [9.923219, 3.123731, 1.051616], [8.261468, 1.090378, 2.156547], [8.30906, 4.173512, 3.059808], [9.733213, 2.147592, 4.327605], [7.741607, 0.477213, 14.039834], [0.801904, 3.643962, 12.711494], [9.027982, 1.542194, 11.777085], [9.079455, 4.73353, 10.742636], [7.432642, 2.643686, 9.690108], [9.046932, 0.490402, 8.703462], [9.069485, 3.685395, 7.578967], [7.483534, 1.543774, 6.660242], [0.563788, 4.79685, 5.392398], [0.191129, 8.339521, 15.053166], [1.6321, 6.318303, 16.3422], [1.709836, 9.376471, 17.232897], [0.029784, 7.362757, 18.355077], [8.282056, 5.237849, 19.392798], [1.667075, 8.352094, 1.034559], [9.935518, 6.291179, 2.139157], [0.031938, 9.425551, 3.012948], [1.3543, 7.434882, 4.341919], [9.388548, 5.664452, 14.025858], [2.420718, 8.929274, 12.789977], [0.827855, 6.789125, 11.83782], [0.852924, 9.966733, 10.747735], [9.058771, 7.875691, 9.720731], [0.811127, 5.738671, 8.685081], [0.839505, 8.897791, 7.601027], [9.10343, 6.806884, 6.692083], [2.223816, 10.017447, 5.401133]]}}, {"cell": "Σ5(310) tilt boundary with one Os", "site": "in place of one Ta, 0.1 Å from site 3, 13 neighbours at 2.73–3.37 Å and the next at 3.87", "energy_from_the_grain_eV": 0.235, "k_mesh": [3, 3, 2], "energy_eV": -1075420.7287755737, "stress_GPa": [[4.4116, -0.3959, -0.1452], [-0.3959, 2.7021, 0.0056], [-0.1452, 0.0056, 0.0558]], "total_site_moment_bohr_magnetons": 0.0, "start_made_by": "relaxation in the learned potential PET-OMat", "start_angstrom": {"symbols": ["Ta", "Ta", "Ta", "Ta", "Ta", "Ta", "Ta", "Ta", "Ta", "Ta", "Ta", "Ta", "Ta", "Ta", "Ta", "Ta", "Ta", "Ta", "Ta", "Ta", "Ta", "Ta", "Ta", "Ta", "Ta", "Ta", "Ta", "Ta", "Ta", "Ta", "Ta", "Ta", "Ta", "Ta", "Ta", "Ta", "Ta", "Ta", "Ta", "Ta", "Ta", "Ta", "Ta", "Ta", "Ta", "Ta", "Ta", "Ta", "Ta", "Ta", "Ta", "Ta", "Ta", "Ta", "Ta", "Ta", "Ta", "Ta", "Ta", "Ta", "Ta", "Ta", "Ta", "Ta", "Ta", "Os", "Ta", "Ta", "Ta", "Ta", "Ta", "Ta", "Ta", "Ta", "Ta", "Ta", "Ta", "Ta", "Ta", "Ta", "Ta", "Ta", "Ta", "Ta", "Ta", "Ta", "Ta", "Ta", "Ta", "Ta", "Ta", "Ta", "Ta", "Ta", "Ta", "Ta", "Ta", "Ta", "Ta", "Ta", "Ta", "Ta", "Ta", "Ta", "Ta", "Ta", "Ta", "Ta"], "cell": [[9.9156, 0.0, 0.0], [0.0, 10.45196, 0.0], [0.0, 0.0, 19.384134]], "positions": [[1.965481, 3.022918, 15.059743], [3.290372, 1.055577, 16.365613], [3.301906, 4.183142, 17.250149], [1.669722, 2.124767, 18.36437], [9.919447, 0.014647, 19.399377], [3.298068, 3.1242, 1.034512], [1.653897, 1.079783, 2.142661], [1.68333, 4.183623, 3.034173], [3.074937, 2.170917, 4.334905], [1.009019, 0.457468, 14.000103], [4.151913, 3.673795, 12.704843], [2.491945, 1.552096, 11.864237], [2.492894, 4.725253, 10.748827], [0.840842, 2.615365, 9.721973], [2.485619, 0.497749, 8.695067], [2.492933, 3.679807, 7.58846], [0.869998, 1.561537, 6.693318], [3.916257, 4.771971, 5.4037], [3.610758, 8.243771, 15.06848], [4.94433, 6.272079, 16.37633], [4.946545, 9.410931, 17.280949], [3.303875, 7.344604, 18.356142], [1.653231, 5.238722, 19.386107], [4.947871, 8.346741, 1.040304], [3.301525, 6.304747, 2.141687], [3.332431, 9.408348, 3.030689], [4.716405, 7.403537, 4.334322], [2.808453, 5.624565, 14.030561], [5.848719, 8.831496, 12.701719], [4.136758, 6.785321, 11.83618], [4.151956, 9.954088, 10.74735], [2.496042, 7.840567, 9.715339], [4.136479, 5.72799, 8.683049], [4.144891, 8.905716, 7.581724], [2.521079, 6.786647, 6.684677], [5.554464, 10.009817, 5.394067], [5.205968, 3.098356, 15.065589], [6.585917, 1.088204, 16.373792], [6.624896, 4.175664, 17.262122], [4.969506, 2.13453, 18.370359], [3.302562, 0.009488, 19.394627], [6.604567, 3.125619, 1.040081], [4.958488, 1.079786, 2.148393], [4.98688, 4.185887, 3.033456], [6.376728, 2.179108, 4.335639], [4.425988, 0.411351, 14.024102], [7.402816, 3.67054, 12.736133], [5.80709, 1.545287, 11.841171], [5.830509, 4.766722, 10.726893], [4.143231, 2.613737, 9.719187], [5.788255, 0.49437, 8.685362], [5.797873, 3.682915, 7.585411], [4.173369, 1.562711, 6.694586], [7.22395, 4.772634, 5.399297], [6.776966, 8.374174, 15.161502], [8.240356, 6.292639, 16.356541], [8.255159, 9.416296, 17.288265], [6.616964, 7.357798, 18.374859], [4.956333, 5.239209, 19.396437], [8.253481, 8.3481, 1.040051], [6.609409, 6.305911, 2.145112], [6.640247, 9.40959, 3.038081], [8.029128, 7.399043, 4.333036], [6.046715, 5.80357, 13.924344], [9.013434, 8.829634, 12.682516], [7.455731, 6.787258, 11.74107], [7.46446, 9.980968, 10.703435], [5.820634, 7.8361, 9.71201], [7.443668, 5.720266, 8.65506], [7.450104, 8.907729, 7.571783], [5.825298, 6.788466, 6.679916], [8.878019, 10.002741, 5.396], [8.522255, 3.119758, 15.067935], [9.889985, 1.077333, 16.372236], [9.936342, 4.172805, 17.256507], [8.276866, 2.138256, 18.373427], [6.6114, 0.019977, 19.40933], [9.910089, 3.126522, 1.035097], [8.264316, 1.081299, 2.149307], [8.29719, 4.184966, 3.033978], [9.688419, 2.171221, 4.334235], [7.701284, 0.460512, 14.027007], [0.794243, 3.705027, 12.77136], [9.105812, 1.565485, 11.842306], [9.09287, 4.766951, 10.756573], [7.455133, 2.62656, 9.71078], [9.099415, 0.496667, 8.684603], [9.106765, 3.682365, 7.591532], [7.481306, 1.562232, 6.687617], [0.61582, 4.768471, 5.407449], [0.122901, 8.354153, 15.108002], [1.604981, 6.307483, 16.320329], [1.658671, 9.386439, 17.247381], [0.014052, 7.349974, 18.350234], [8.265917, 5.242163, 19.392381], [1.643627, 8.34575, 1.028522], [9.91629, 6.305085, 2.138616], [0.030335, 9.40718, 3.029712], [1.414014, 7.396205, 4.334051], [9.153202, 5.81629, 13.891221], [2.462169, 8.905281, 12.753835], [0.87784, 6.770318, 11.845598], [0.855716, 9.952839, 10.745741], [9.088277, 7.831675, 9.718953], [0.832256, 5.727321, 8.692294], [0.844522, 8.90532, 7.585445], [9.136559, 6.789424, 6.684934], [2.259035, 10.001122, 5.395207]]}, "relaxed_by_dft_angstrom": {"symbols": ["Ta", "Ta", "Ta", "Ta", "Ta", "Ta", "Ta", "Ta", "Ta", "Ta", "Ta", "Ta", "Ta", "Ta", "Ta", "Ta", "Ta", "Ta", "Ta", "Ta", "Ta", "Ta", "Ta", "Ta", "Ta", "Ta", "Ta", "Ta", "Ta", "Ta", "Ta", "Ta", "Ta", "Ta", "Ta", "Ta", "Ta", "Ta", "Ta", "Ta", "Ta", "Ta", "Ta", "Ta", "Ta", "Ta", "Ta", "Ta", "Ta", "Ta", "Ta", "Ta", "Ta", "Ta", "Ta", "Ta", "Ta", "Ta", "Ta", "Ta", "Ta", "Ta", "Ta", "Ta", "Ta", "Os", "Ta", "Ta", "Ta", "Ta", "Ta", "Ta", "Ta", "Ta", "Ta", "Ta", "Ta", "Ta", "Ta", "Ta", "Ta", "Ta", "Ta", "Ta", "Ta", "Ta", "Ta", "Ta", "Ta", "Ta", "Ta", "Ta", "Ta", "Ta", "Ta", "Ta", "Ta", "Ta", "Ta", "Ta", "Ta", "Ta", "Ta", "Ta", "Ta", "Ta", "Ta", "Ta"], "cell": [[9.9156, 0.0, 0.0], [0.0, 10.45196, 0.0], [0.0, 0.0, 19.384134]], "positions": [[2.031422, 3.027812, 15.055555], [3.314236, 1.057312, 16.389311], [3.287171, 4.208568, 17.276599], [1.692842, 2.133842, 18.378641], [9.936137, 0.020961, 19.402237], [3.297544, 3.123727, 1.050563], [1.666656, 1.08492, 2.149959], [1.732318, 4.162721, 3.104154], [3.226232, 2.079539, 4.283464], [0.84765, 0.552177, 13.921524], [4.161975, 3.645415, 12.670559], [2.451499, 1.566464, 11.854799], [2.463268, 4.732257, 10.751727], [0.822222, 2.636715, 9.713743], [2.457221, 0.504605, 8.710984], [2.451029, 3.703851, 7.565976], [0.872637, 1.552969, 6.682767], [4.03321, 4.717752, 5.425659], [3.743518, 8.209871, 15.071237], [4.990071, 6.224042, 16.405832], [4.970187, 9.420359, 17.308105], [3.308741, 7.346697, 18.341038], [1.672955, 5.240843, 19.384124], [4.972005, 8.338091, 1.057253], [3.291712, 6.306366, 2.151998], [3.3363, 9.418845, 3.031114], [4.697634, 7.412155, 4.341732], [2.934164, 5.604772, 14.02465], [5.839374, 8.821176, 12.728284], [4.092084, 6.823588, 11.815017], [4.126072, 9.94283, 10.777011], [2.473627, 7.839953, 9.730314], [4.113936, 5.727981, 8.666321], [4.135999, 8.882687, 7.605176], [2.531318, 6.770961, 6.642188], [5.429971, 10.061951, 5.393169], [5.125212, 3.164271, 15.089824], [6.567005, 1.106803, 16.338506], [6.67337, 4.15537, 17.250152], [4.998091, 2.138259, 18.360221], [3.323757, 0.002971, 19.392251], [6.629394, 3.120695, 1.02281], [5.008364, 1.043522, 2.123224], [4.993617, 4.194684, 2.99795], [6.324878, 2.184048, 4.322262], [4.354805, 0.41903, 13.990127], [7.361794, 3.666237, 12.762735], [5.797861, 1.52519, 11.83752], [5.818671, 4.772753, 10.725296], [4.12322, 2.619295, 9.720422], [5.781539, 0.492103, 8.684341], [5.814786, 3.665805, 7.606141], [4.135084, 1.594845, 6.732426], [7.266297, 4.721524, 5.423663], [6.784877, 8.376893, 15.198473], [8.268442, 6.285889, 16.389297], [8.241635, 9.448151, 17.31684], [6.640525, 7.359706, 18.385093], [4.972534, 5.242988, 19.40108], [8.258208, 8.338472, 1.051131], [6.625605, 6.307549, 2.141775], [6.683416, 9.386944, 3.106116], [8.173779, 7.308488, 4.27955], [5.962303, 5.836088, 13.887407], [9.008722, 8.813232, 12.664165], [7.412909, 6.806524, 11.715584], [7.439225, 9.983601, 10.703101], [5.799713, 7.842884, 9.703802], [7.421826, 5.719019, 8.653942], [7.409284, 8.925357, 7.551995], [5.832763, 6.772943, 6.672019], [8.97539, 9.95044, 5.415851], [8.610496, 3.050451, 15.041636], [9.945921, 1.053501, 16.394774], [9.976523, 4.179084, 17.240968], [8.295342, 2.139636, 18.358572], [6.632556, 0.017499, 19.412491], [9.943419, 3.124048, 1.051124], [8.26089, 1.079984, 2.157704], [8.297218, 4.198968, 3.022434], [9.648938, 2.194183, 4.344771], [7.742568, 0.431022, 14.00532], [0.750728, 3.723365, 12.805084], [9.066378, 1.602422, 11.81038], [9.079084, 4.776423, 10.77299], [7.440523, 2.624979, 9.709934], [9.081511, 0.499115, 8.669674], [9.101488, 3.664387, 7.596959], [7.488265, 1.542299, 6.652802], [0.465136, 4.84165, 5.384175], [-0.009092, 8.432609, 15.156599], [1.605129, 6.321608, 16.247928], [1.690525, 9.375354, 17.224039], [0.053868, 7.357955, 18.32504], [8.29739, 5.233475, 19.377747], [1.664679, 8.345431, 1.013914], [9.969741, 6.266931, 2.109837], [0.030403, 9.418837, 2.994698], [1.345157, 7.424096, 4.326542], [9.012096, 5.868184, 13.855895], [2.400412, 8.899433, 12.828393], [0.863137, 6.763776, 11.883536], [0.846031, 9.956864, 10.765622], [9.067584, 7.837785, 9.720354], [0.830375, 5.732544, 8.692303], [0.862687, 8.890664, 7.618115], [9.105957, 6.827094, 6.721855], [2.302063, 9.958128, 5.431578]]}}, {"cell": "clean Σ5(210) tilt boundary", "k_mesh": [3, 5, 2], "energy_eV": -835308.8032134116, "stress_GPa": [[0.7953, 0.0157, -0.1755], [0.0157, 1.0416, 0.3076], [-0.1755, 0.3076, 0.9779]], "total_site_moment_bohr_magnetons": 0.0, "start_made_by": "relaxation in the learned potential PET-OMat", "start_angstrom": {"symbols": ["Ta", "Ta", "Ta", "Ta", "Ta", "Ta", "Ta", "Ta", "Ta", "Ta", "Ta", "Ta", "Ta", "Ta", "Ta", "Ta", "Ta", "Ta", "Ta", "Ta", "Ta", "Ta", "Ta", "Ta", "Ta", "Ta", "Ta", "Ta", "Ta", "Ta", "Ta", "Ta", "Ta", "Ta", "Ta", "Ta", "Ta", "Ta", "Ta", "Ta", "Ta", "Ta", "Ta", "Ta", "Ta", "Ta", "Ta", "Ta", "Ta", "Ta", "Ta", "Ta", "Ta", "Ta", "Ta", "Ta", "Ta", "Ta", "Ta", "Ta", "Ta", "Ta", "Ta", "Ta", "Ta", "Ta", "Ta", "Ta", "Ta", "Ta", "Ta", "Ta", "Ta", "Ta", "Ta", "Ta", "Ta", "Ta", "Ta", "Ta", "Ta", "Ta", "Ta", "Ta"], "cell": [[9.9156, 0.0, 0.0], [0.0, 7.390652, -0.0], [-0.110173, -1.354953, 21.16825]], "positions": [[2.331821, 5.720113, 16.46456], [0.707757, 3.437848, 17.27122], [2.367544, 1.198331, 17.72173], [0.707716, -0.966713, 18.577754], [2.358245, 4.180233, 19.387665], [0.709623, 1.94522, 20.054784], [2.362654, -0.242961, 20.779695], [0.817582, 6.259807, 0.418793], [2.470614, 4.071626, 1.143704], [0.821991, 1.836613, 1.810823], [2.47252, 6.983559, 2.620734], [0.812692, 4.818515, 3.476759], [2.47248, 2.578999, 3.927269], [0.848415, 0.296733, 4.733928], [2.388651, 2.924441, 15.149951], [0.732901, 0.554519, 15.19056], [2.448808, 5.698879, 13.828199], [0.764346, 3.420771, 13.027837], [2.407358, 1.151519, 12.613244], [0.765947, 6.351472, 11.695096], [2.420421, 4.150055, 10.894097], [0.759815, 1.866792, 10.304392], [2.41429, -0.334626, 9.503392], [0.772878, 4.865328, 8.585244], [2.41589, 2.596075, 8.170651], [0.731429, 0.317967, 7.370289], [2.447335, 5.462327, 6.007928], [0.791585, 3.092405, 6.048538], [5.637021, 5.720113, 16.46456], [4.012957, 3.437848, 17.27122], [5.672744, 1.198331, 17.72173], [4.012916, -0.966713, 18.577754], [5.663445, 4.180233, 19.387665], [4.014823, 1.94522, 20.054784], [5.667854, -0.242961, 20.779695], [4.122782, 6.259807, 0.418793], [5.775814, 4.071626, 1.143704], [4.127191, 1.836613, 1.810823], [5.77772, 6.983559, 2.620734], [4.117892, 4.818515, 3.476759], [5.77768, 2.578999, 3.927269], [4.153615, 0.296733, 4.733928], [5.693851, 2.924441, 15.149951], [4.038101, 0.554519, 15.19056], [5.754008, 5.698879, 13.828199], [4.069546, 3.420771, 13.027837], [5.712558, 1.151519, 12.613244], [4.071147, 6.351472, 11.695096], [5.725621, 4.150055, 10.894097], [4.065015, 1.866792, 10.304392], [5.71949, -0.334626, 9.503392], [4.078078, 4.865328, 8.585244], [5.72109, 2.596075, 8.170651], [4.036629, 0.317967, 7.370289], [5.752535, 5.462327, 6.007928], [4.096785, 3.092405, 6.048538], [8.942221, 5.720113, 16.46456], [7.318157, 3.437848, 17.27122], [8.977944, 1.198331, 17.72173], [7.318116, -0.966713, 18.577754], [8.968645, 4.180233, 19.387665], [7.320023, 1.94522, 20.054784], [8.973054, -0.242961, 20.779695], [7.427982, 6.259807, 0.418793], [9.081014, 4.071626, 1.143704], [7.432391, 1.836613, 1.810823], [9.08292, 6.983559, 2.620734], [7.423092, 4.818515, 3.476759], [9.08288, 2.578999, 3.927269], [7.458815, 0.296733, 4.733928], [8.999051, 2.924441, 15.149951], [7.343301, 0.554519, 15.19056], [9.059208, 5.698879, 13.828199], [7.374746, 3.420771, 13.027837], [9.017758, 1.151519, 12.613244], [7.376347, 6.351472, 11.695096], [9.030821, 4.150055, 10.894097], [7.370215, 1.866792, 10.304392], [9.02469, -0.334626, 9.503392], [7.383278, 4.865328, 8.585244], [9.02629, 2.596075, 8.170651], [7.341829, 0.317967, 7.370289], [9.057735, 5.462327, 6.007928], [7.401985, 3.092405, 6.048538]]}, "relaxed_by_dft_angstrom": {"symbols": ["Ta", "Ta", "Ta", "Ta", "Ta", "Ta", "Ta", "Ta", "Ta", "Ta", "Ta", "Ta", "Ta", "Ta", "Ta", "Ta", "Ta", "Ta", "Ta", "Ta", "Ta", "Ta", "Ta", "Ta", "Ta", "Ta", "Ta", "Ta", "Ta", "Ta", "Ta", "Ta", "Ta", "Ta", "Ta", "Ta", "Ta", "Ta", "Ta", "Ta", "Ta", "Ta", "Ta", "Ta", "Ta", "Ta", "Ta", "Ta", "Ta", "Ta", "Ta", "Ta", "Ta", "Ta", "Ta", "Ta", "Ta", "Ta", "Ta", "Ta", "Ta", "Ta", "Ta", "Ta", "Ta", "Ta", "Ta", "Ta", "Ta", "Ta", "Ta", "Ta", "Ta", "Ta", "Ta", "Ta", "Ta", "Ta", "Ta", "Ta", "Ta", "Ta", "Ta", "Ta"], "cell": [[9.9156, 0.0, 0.0], [0.0, 7.390652, 0.0], [-0.110173, -1.354953, 21.16825]], "positions": [[2.364726, 5.75536, 16.463257], [0.719216, 3.47511, 17.212908], [2.372584, 1.212873, 17.732911], [0.716067, -0.950375, 18.573926], [2.365039, 4.183487, 19.363281], [0.711628, 1.952813, 20.061091], [2.363083, -0.239271, 20.784407], [0.817154, 6.256117, 0.414081], [2.468608, 4.064034, 1.137398], [0.815198, 1.833359, 1.835207], [2.464169, 6.967221, 2.624562], [0.807653, 4.803973, 3.465577], [2.461021, 2.541736, 3.985581], [0.815511, 0.261486, 4.735232], [2.391079, 2.833322, 15.153283], [0.73687, 0.506057, 15.173899], [2.424393, 5.732761, 13.83112], [0.758031, 3.450797, 13.090516], [2.407962, 1.176406, 12.5863], [0.762352, 6.370511, 11.702015], [2.417459, 4.134384, 10.928939], [0.762777, 1.882463, 10.269549], [2.417885, -0.353665, 9.496474], [0.772275, 4.84044, 8.612188], [2.422205, 2.56605, 8.107973], [0.755844, 0.284086, 7.367368], [2.443366, 5.51079, 6.024589], [0.789157, 3.183525, 6.045205], [5.669926, 5.75536, 16.463257], [4.024416, 3.47511, 17.212908], [5.677784, 1.212873, 17.732911], [4.021267, -0.950375, 18.573926], [5.670239, 4.183487, 19.363281], [4.016828, 1.952813, 20.061091], [5.668283, -0.239271, 20.784407], [4.122354, 6.256117, 0.414081], [5.773808, 4.064034, 1.137398], [4.120398, 1.833359, 1.835207], [5.769369, 6.967221, 2.624562], [4.112853, 4.803973, 3.465577], [5.766221, 2.541736, 3.985581], [4.120711, 0.261486, 4.735232], [5.696279, 2.833322, 15.153283], [4.04207, 0.506057, 15.173899], [5.729593, 5.732761, 13.83112], [4.063231, 3.450797, 13.090516], [5.713162, 1.176406, 12.5863], [4.067552, 6.370511, 11.702015], [5.722659, 4.134384, 10.928939], [4.067977, 1.882463, 10.269549], [5.723085, -0.353665, 9.496474], [4.077475, 4.84044, 8.612188], [5.727405, 2.56605, 8.107973], [4.061044, 0.284086, 7.367368], [5.748566, 5.51079, 6.024589], [4.094357, 3.183525, 6.045205], [8.975126, 5.75536, 16.463257], [7.329616, 3.47511, 17.212908], [8.982984, 1.212873, 17.732911], [7.326467, -0.950375, 18.573926], [8.975439, 4.183487, 19.363281], [7.322028, 1.952813, 20.061091], [8.973483, -0.239271, 20.784407], [7.427554, 6.256117, 0.414081], [9.079008, 4.064034, 1.137398], [7.425598, 1.833359, 1.835207], [9.074569, 6.967221, 2.624562], [7.418053, 4.803973, 3.465577], [9.071421, 2.541736, 3.985581], [7.425911, 0.261486, 4.735232], [9.001479, 2.833322, 15.153283], [7.34727, 0.506057, 15.173899], [9.034793, 5.732761, 13.83112], [7.368431, 3.450797, 13.090516], [9.018362, 1.176406, 12.5863], [7.372752, 6.370511, 11.702015], [9.027859, 4.134384, 10.928939], [7.373177, 1.882463, 10.269549], [9.028285, -0.353665, 9.496474], [7.382675, 4.84044, 8.612188], [9.032605, 2.56605, 8.107973], [7.366244, 0.284086, 7.367368], [9.053766, 5.51079, 6.024589], [7.399557, 3.183525, 6.045205]]}}, {"cell": "Σ5(210) tilt boundary with one Os", "site": "in place of one Ta, 0.1 Å from site 4, 12 neighbours at 2.63–3.30 Å and the next at 3.79", "energy_from_the_grain_eV": -0.063, "k_mesh": [3, 5, 2], "energy_eV": -836763.6748949634, "stress_GPa": [[1.7241, 0.0012, -0.2008], [0.0012, 1.5293, 0.3406], [-0.2008, 0.3406, 1.1885]], "total_site_moment_bohr_magnetons": 0.0, "start_made_by": "relaxation in the learned potential PET-OMat", "start_angstrom": {"symbols": ["Ta", "Os", "Ta", "Ta", "Ta", "Ta", "Ta", "Ta", "Ta", "Ta", "Ta", "Ta", "Ta", "Ta", "Ta", "Ta", "Ta", "Ta", "Ta", "Ta", "Ta", "Ta", "Ta", "Ta", "Ta", "Ta", "Ta", "Ta", "Ta", "Ta", "Ta", "Ta", "Ta", "Ta", "Ta", "Ta", "Ta", "Ta", "Ta", "Ta", "Ta", "Ta", "Ta", "Ta", "Ta", "Ta", "Ta", "Ta", "Ta", "Ta", "Ta", "Ta", "Ta", "Ta", "Ta", "Ta", "Ta", "Ta", "Ta", "Ta", "Ta", "Ta", "Ta", "Ta", "Ta", "Ta", "Ta", "Ta", "Ta", "Ta", "Ta", "Ta", "Ta", "Ta", "Ta", "Ta", "Ta", "Ta", "Ta", "Ta", "Ta", "Ta", "Ta", "Ta"], "cell": [[9.9156, 0.0, 0.0], [0.0, 7.390652, 0.0], [-0.110173, -1.354953, 21.16825]], "positions": [[2.301151, 5.725915, 16.48934], [0.727627, 3.486415, 17.26522], [2.34026, 1.251468, 17.753057], [0.721637, -0.93526, 18.60782], [2.351109, 4.176254, 19.347193], [0.714783, 1.945816, 20.111576], [2.374499, -0.245922, 20.780461], [0.819152, 6.252399, 0.412075], [2.47606, 4.06842, 1.13608], [0.816394, 1.826159, 1.841804], [2.466745, 6.965728, 2.625418], [0.809528, 4.80149, 3.466415], [2.462704, 2.538727, 3.988329], [0.812706, 0.262058, 4.73331], [2.280107, 2.889248, 15.209004], [0.743604, 0.465676, 15.048343], [2.447681, 5.729227, 13.855694], [0.758497, 3.451195, 13.067145], [2.418413, 1.174894, 12.589317], [0.763524, 6.380987, 11.725352], [2.427559, 4.135583, 10.932856], [0.76389, 1.880155, 10.276431], [2.417096, -0.355647, 9.504266], [0.773108, 4.840132, 8.616321], [2.425585, 2.564924, 8.113982], [0.762354, 0.284905, 7.370161], [2.445257, 5.510518, 6.028482], [0.791395, 3.185213, 6.050531], [5.681492, 5.765221, 16.452057], [4.016049, 3.487887, 17.199098], [5.68128, 1.230357, 17.736944], [4.021644, -0.940001, 18.556426], [5.674922, 4.185545, 19.349176], [4.015279, 1.958678, 20.054948], [5.671227, -0.239271, 20.773674], [4.129623, 6.259058, 0.404739], [5.776686, 4.064537, 1.132658], [4.122164, 1.831903, 1.833802], [5.769982, 6.968607, 2.620876], [4.114746, 4.802756, 3.464516], [5.767011, 2.541014, 3.985955], [4.119763, 0.260666, 4.73588], [5.696746, 2.805377, 15.158631], [4.016603, 0.513475, 15.234777], [5.728414, 5.728542, 13.831077], [4.048897, 3.440979, 13.121455], [5.71339, 1.17518, 12.610832], [4.069849, 6.364346, 11.706995], [5.722668, 4.124048, 10.950144], [4.072453, 1.880272, 10.281107], [5.72488, -0.355954, 9.500977], [4.080041, 4.837936, 8.623599], [5.730299, 2.564199, 8.11489], [4.067678, 0.283835, 7.371654], [5.750318, 5.50837, 6.035525], [4.096246, 3.182845, 6.051146], [9.060754, 5.728125, 16.48759], [7.349153, 3.485779, 17.197758], [9.021623, 1.250227, 17.752735], [7.334627, -0.940261, 18.555571], [9.000059, 4.175692, 19.345041], [7.331414, 1.958729, 20.055276], [8.966932, -0.246591, 20.780217], [7.425763, 6.258543, 0.40494], [9.077018, 4.067904, 1.136078], [7.426208, 1.831518, 1.833999], [9.073618, 6.965412, 2.625907], [7.420011, 4.802458, 3.464196], [9.071788, 2.538383, 3.988759], [7.420333, 0.260433, 4.735847], [9.117316, 2.890607, 15.210443], [7.378176, 0.512809, 15.237183], [9.003003, 5.727678, 13.849192], [7.378715, 3.438384, 13.121707], [9.009604, 1.175241, 12.588614], [7.370234, 6.364336, 11.70596], [9.016731, 4.135354, 10.932748], [7.371496, 1.880176, 10.280425], [9.033423, -0.355515, 9.504181], [7.381715, 4.838169, 8.622636], [9.035337, 2.565083, 8.113771], [7.374857, 0.283993, 7.371871], [9.055823, 5.510626, 6.025076], [7.400893, 3.182831, 6.051138]]}, "relaxed_by_dft_angstrom": {"symbols": ["Ta", "Os", "Ta", "Ta", "Ta", "Ta", "Ta", "Ta", "Ta", "Ta", "Ta", "Ta", "Ta", "Ta", "Ta", "Ta", "Ta", "Ta", "Ta", "Ta", "Ta", "Ta", "Ta", "Ta", "Ta", "Ta", "Ta", "Ta", "Ta", "Ta", "Ta", "Ta", "Ta", "Ta", "Ta", "Ta", "Ta", "Ta", "Ta", "Ta", "Ta", "Ta", "Ta", "Ta", "Ta", "Ta", "Ta", "Ta", "Ta", "Ta", "Ta", "Ta", "Ta", "Ta", "Ta", "Ta", "Ta", "Ta", "Ta", "Ta", "Ta", "Ta", "Ta", "Ta", "Ta", "Ta", "Ta", "Ta", "Ta", "Ta", "Ta", "Ta", "Ta", "Ta", "Ta", "Ta", "Ta", "Ta", "Ta", "Ta", "Ta", "Ta", "Ta", "Ta"], "cell": [[9.9156, 0.0, 0.0], [0.0, 7.390652, 0.0], [-0.110173, -1.354953, 21.16825]], "positions": [[2.260211, 5.673944, 16.481286], [0.722267, 3.451678, 17.364576], [2.349057, 1.225011, 17.775218], [0.71917, -0.962086, 18.611954], [2.358549, 4.167907, 19.368991], [0.714881, 1.933333, 20.128551], [2.376786, -0.257902, 20.776408], [0.819659, 6.248447, 0.430291], [2.478645, 4.06102, 1.142292], [0.817345, 1.825181, 1.840005], [2.469352, 6.968864, 2.624365], [0.809655, 4.80679, 3.467034], [2.460994, 2.542263, 3.991545], [0.816053, 0.270828, 4.729001], [2.229792, 2.915105, 15.256032], [0.741616, 0.500514, 14.981148], [2.427627, 5.755473, 13.832004], [0.759107, 3.452594, 13.036564], [2.423432, 1.191424, 12.570797], [0.764364, 6.389821, 11.69351], [2.440452, 4.146565, 10.933852], [0.766599, 1.89346, 10.267976], [2.425505, -0.348184, 9.487715], [0.774113, 4.851782, 8.622609], [2.429568, 2.583291, 8.113468], [0.766224, 0.305288, 7.36375], [2.443758, 5.522083, 6.057683], [0.792138, 3.198622, 6.05126], [5.675944, 5.72071, 16.426614], [4.017296, 3.459913, 17.209518], [5.679246, 1.194977, 17.736616], [4.015294, -0.964157, 18.543005], [5.672742, 4.175223, 19.339182], [4.019654, 1.944643, 20.047597], [5.671175, -0.247985, 20.763402], [4.13017, 6.25049, 0.405339], [5.776733, 4.056371, 1.133782], [4.124365, 1.829353, 1.831009], [5.771747, 6.964044, 2.614994], [4.114779, 4.800713, 3.465478], [5.766779, 2.540924, 3.98786], [4.11973, 0.261914, 4.730809], [5.698313, 2.786178, 15.154764], [3.996462, 0.512681, 15.228088], [5.721401, 5.728104, 13.817957], [4.039425, 3.458282, 13.133419], [5.715749, 1.197028, 12.616051], [4.071487, 6.374241, 11.69633], [5.724469, 4.130771, 10.964108], [4.074876, 1.889794, 10.279512], [5.7269, -0.343324, 9.496159], [4.083554, 4.846004, 8.626585], [5.732199, 2.582532, 8.115988], [4.078884, 0.300758, 7.363364], [5.749883, 5.516943, 6.039743], [4.097314, 3.192887, 6.047421], [9.076461, 5.672818, 16.477248], [7.342917, 3.457256, 17.209983], [9.012595, 1.224553, 17.775308], [7.337829, -0.96386, 18.543247], [8.989239, 4.167459, 19.367748], [7.325316, 1.944497, 20.047983], [8.965839, -0.258155, 20.777191], [7.425875, 6.249705, 0.404506], [9.074708, 4.060416, 1.141957], [7.426579, 1.829109, 1.831267], [9.073634, 6.967797, 2.62416], [7.419942, 4.799824, 3.464436], [9.073223, 2.541769, 3.992594], [7.425791, 0.261831, 4.730752], [9.164012, 2.914551, 15.257393], [7.398813, 0.511275, 15.230079], [9.021527, 5.757126, 13.82683], [7.391266, 3.459388, 13.134878], [9.006824, 1.193161, 12.568541], [7.370552, 6.37497, 11.69534], [9.006195, 4.147238, 10.933484], [7.373105, 1.890039, 10.279257], [9.029137, -0.346937, 9.488186], [7.381354, 4.846899, 8.625735], [9.034795, 2.584132, 8.11305], [7.371758, 0.300445, 7.363406], [9.055622, 5.520567, 6.052176], [7.401005, 3.192207, 6.047091]]}}, {"cell": "Σ5(210) tilt boundary with one Os", "site": "in place of one Ta, 0.1 Å from site 2, 12 neighbours at 2.64–3.31 Å and the next at 4.40", "energy_from_the_grain_eV": 0.042, "k_mesh": [3, 5, 2], "energy_eV": -836763.5613238161, "stress_GPa": [[1.375, 0.0023, -0.2202], [0.0023, 1.4241, 0.28], [-0.2202, 0.28, 1.6483]], "total_site_moment_bohr_magnetons": 0.0, "start_made_by": "relaxation in the learned potential PET-OMat", "start_angstrom": {"symbols": ["Ta", "Ta", "Ta", "Ta", "Ta", "Ta", "Ta", "Ta", "Ta", "Ta", "Ta", "Ta", "Ta", "Ta", "Ta", "Ta", "Ta", "Ta", "Ta", "Ta", "Ta", "Ta", "Ta", "Ta", "Ta", "Ta", "Ta", "Os", "Ta", "Ta", "Ta", "Ta", "Ta", "Ta", "Ta", "Ta", "Ta", "Ta", "Ta", "Ta", "Ta", "Ta", "Ta", "Ta", "Ta", "Ta", "Ta", "Ta", "Ta", "Ta", "Ta", "Ta", "Ta", "Ta", "Ta", "Ta", "Ta", "Ta", "Ta", "Ta", "Ta", "Ta", "Ta", "Ta", "Ta", "Ta", "Ta", "Ta", "Ta", "Ta", "Ta", "Ta", "Ta", "Ta", "Ta", "Ta", "Ta", "Ta", "Ta", "Ta", "Ta", "Ta", "Ta", "Ta"], "cell": [[9.9156, 0.0, 0.0], [0.0, 7.390652, 0.0], [-0.110173, -1.354953, 21.16825]], "positions": [[2.352961, 5.764468, 16.467166], [0.715984, 3.480157, 17.220016], [2.370207, 1.216768, 17.741032], [0.711274, -0.948094, 18.589136], [2.35989, 4.187438, 19.373863], [0.707298, 1.955055, 20.076321], [2.358318, -0.235971, 20.801298], [0.811098, 6.257014, 0.42678], [2.467188, 4.055857, 1.155328], [0.808127, 1.844679, 1.874978], [2.45688, 6.976862, 2.63484], [0.802447, 4.811629, 3.430051], [2.409468, 2.532954, 4.08674], [0.803345, 0.22576, 4.742108], [2.394995, 2.849035, 15.157417], [0.741524, 0.52076, 15.167318], [2.445473, 5.743854, 13.831753], [0.769705, 3.454206, 13.086698], [2.41725, 1.183551, 12.578987], [0.7745, 6.374668, 11.692637], [2.432885, 4.124362, 10.926134], [0.775086, 1.89591, 10.236451], [2.428094, -0.345853, 9.483859], [0.781542, 4.852625, 8.661218], [2.394205, 2.56439, 8.018637], [0.777311, 0.260542, 7.353826], [2.404012, 5.441728, 6.057933], [0.792292, 3.302811, 6.051535], [5.658799, 5.762562, 16.465373], [4.021003, 3.479738, 17.220935], [5.676174, 1.216645, 17.740674], [4.017724, -0.947567, 18.58527], [5.664909, 4.18408, 19.376685], [4.011448, 1.952174, 20.07646], [5.662768, -0.237841, 20.800263], [4.116653, 6.258653, 0.428014], [5.767999, 4.061931, 1.154232], [4.103108, 1.835513, 1.86322], [5.762308, 6.962308, 2.637247], [4.086137, 4.789425, 3.480093], [5.760426, 2.533763, 3.989871], [4.103476, 0.254995, 4.741294], [5.700429, 2.844923, 15.159592], [4.046065, 0.517577, 15.175016], [5.751002, 5.740696, 13.829421], [4.074941, 3.451816, 13.088712], [5.722297, 1.179886, 12.584409], [4.078512, 6.373692, 11.694641], [5.735319, 4.131213, 10.927937], [4.06919, 1.88371, 10.253472], [5.736008, -0.356387, 9.492222], [4.066358, 4.824938, 8.618625], [5.739879, 2.563775, 8.114439], [4.079638, 0.279219, 7.370653], [5.7512, 5.514141, 6.037519], [4.128511, 3.179567, 6.052037], [8.965122, 5.764047, 16.467114], [7.326904, 3.47967, 17.220598], [8.982128, 1.216328, 17.740639], [7.320355, -0.947974, 18.585257], [8.969628, 4.187201, 19.373667], [7.318287, 1.951815, 20.076408], [8.967458, -0.236308, 20.801325], [7.42165, 6.257931, 0.427957], [9.069244, 4.054631, 1.154606], [7.42846, 1.834466, 1.863037], [9.068546, 6.975524, 2.635189], [7.435458, 4.787685, 3.477169], [9.108018, 2.529522, 4.088386], [7.416749, 0.249533, 4.739883], [9.005815, 2.848292, 15.157159], [7.351797, 0.51695, 15.172935], [9.05719, 5.7437, 13.831791], [7.38022, 3.451737, 13.088114], [9.027692, 1.183639, 12.578737], [7.385994, 6.37464, 11.695089], [9.036096, 4.125805, 10.925416], [7.397808, 1.885164, 10.253161], [9.042487, -0.344352, 9.483986], [7.413629, 4.827847, 8.615933], [9.088741, 2.566613, 8.017946], [7.389976, 0.284818, 7.369209], [9.098405, 5.441756, 6.044889], [7.369904, 3.180231, 6.050415]]}, "relaxed_by_dft_angstrom": {"symbols": ["Ta", "Ta", "Ta", "Ta", "Ta", "Ta", "Ta", "Ta", "Ta", "Ta", "Ta", "Ta", "Ta", "Ta", "Ta", "Ta", "Ta", "Ta", "Ta", "Ta", "Ta", "Ta", "Ta", "Ta", "Ta", "Ta", "Ta", "Os", "Ta", "Ta", "Ta", "Ta", "Ta", "Ta", "Ta", "Ta", "Ta", "Ta", "Ta", "Ta", "Ta", "Ta", "Ta", "Ta", "Ta", "Ta", "Ta", "Ta", "Ta", "Ta", "Ta", "Ta", "Ta", "Ta", "Ta", "Ta", "Ta", "Ta", "Ta", "Ta", "Ta", "Ta", "Ta", "Ta", "Ta", "Ta", "Ta", "Ta", "Ta", "Ta", "Ta", "Ta", "Ta", "Ta", "Ta", "Ta", "Ta", "Ta", "Ta", "Ta", "Ta", "Ta", "Ta", "Ta"], "cell": [[9.9156, 0.0, 0.0], [0.0, 7.390652, 0.0], [-0.110173, -1.354953, 21.16825]], "positions": [[2.359643, 5.750569, 16.468269], [0.722023, 3.468369, 17.216933], [2.373792, 1.209835, 17.741582], [0.716897, -0.958166, 18.589918], [2.366386, 4.184018, 19.371123], [0.711219, 1.955023, 20.074173], [2.365786, -0.235061, 20.799587], [0.815791, 6.262132, 0.431378], [2.467244, 4.058476, 1.157369], [0.812556, 1.841887, 1.869646], [2.461388, 6.982442, 2.636557], [0.806564, 4.814865, 3.403213], [2.415171, 2.552154, 4.057743], [0.812213, 0.24568, 4.742422], [2.395504, 2.833341, 15.154241], [0.741793, 0.504946, 15.136585], [2.434606, 5.735465, 13.831428], [0.761705, 3.450899, 13.088113], [2.416189, 1.180647, 12.574819], [0.767057, 6.378806, 11.69872], [2.422131, 4.126762, 10.924177], [0.771068, 1.890602, 10.239931], [2.42227, -0.346374, 9.490714], [0.776781, 4.849319, 8.684151], [2.391208, 2.576018, 8.044955], [0.770374, 0.271916, 7.358623], [2.38028, 5.429825, 6.059329], [0.791862, 3.239348, 6.048035], [5.671313, 5.756375, 16.476589], [4.026869, 3.472732, 17.219652], [5.679526, 1.21307, 17.745513], [4.02161, -0.951911, 18.585467], [5.670802, 4.1822, 19.378299], [4.014646, 1.954463, 20.077284], [5.667873, -0.234848, 20.801461], [4.121448, 6.260307, 0.436973], [5.771939, 4.064314, 1.160437], [4.116641, 1.832274, 1.863967], [5.767014, 6.976368, 2.643232], [4.092404, 4.80414, 3.47856], [5.762817, 2.54923, 4.003275], [4.109205, 0.285192, 4.750356], [5.699821, 2.827604, 15.157352], [4.04654, 0.507492, 15.172751], [5.728786, 5.723668, 13.837547], [4.067083, 3.44216, 13.086311], [5.718401, 1.17579, 12.576858], [4.074381, 6.36889, 11.693304], [5.728143, 4.12917, 10.924791], [4.075606, 1.880879, 10.245883], [5.731211, -0.353456, 9.49234], [4.063651, 4.831717, 8.61544], [5.736021, 2.572536, 8.098774], [4.078102, 0.299913, 7.370124], [5.749589, 5.52206, 6.044556], [4.09957, 3.203143, 6.049706], [8.98391, 5.750481, 16.468669], [7.33244, 3.472896, 17.219212], [8.985542, 1.209767, 17.741457], [7.327651, -0.951864, 18.585373], [8.97462, 4.183762, 19.370881], [7.323715, 1.954118, 20.077202], [8.969394, -0.235387, 20.799103], [7.426528, 6.260147, 0.437082], [9.07691, 4.057934, 1.157262], [7.42436, 1.831661, 1.863737], [9.073417, 6.981486, 2.638481], [7.434191, 4.80333, 3.476602], [9.109739, 2.551353, 4.058337], [7.423016, 0.283863, 4.74975], [9.003784, 2.832444, 15.154158], [7.351007, 0.506637, 15.172333], [9.022155, 5.734089, 13.831806], [7.37147, 3.441514, 13.085923], [9.022083, 1.18071, 12.573944], [7.375399, 6.369043, 11.693797], [9.033399, 4.127331, 10.924116], [7.381993, 1.881574, 10.245762], [9.038996, -0.345273, 9.492328], [7.408398, 4.832763, 8.612788], [9.081846, 2.576827, 8.044795], [7.3854, 0.300922, 7.369411], [9.118869, 5.428918, 6.044463], [7.398654, 3.202957, 6.049098]]}}, {"cell": "Σ5(210) tilt boundary with one Os", "site": "in place of one Ta, 0.1 Å from site 8, 13 neighbours at 2.68–3.33 Å and the next at 3.92", "energy_from_the_grain_eV": 0.278, "k_mesh": [3, 5, 2], "energy_eV": -836763.3289208504, "stress_GPa": [[1.601, -0.004, -0.1735], [-0.004, 1.6374, 0.0995], [-0.1735, 0.0995, 1.4752]], "total_site_moment_bohr_magnetons": 0.0, "start_made_by": "relaxation in the learned potential PET-OMat", "start_angstrom": {"symbols": ["Ta", "Ta", "Ta", "Os", "Ta", "Ta", "Ta", "Ta", "Ta", "Ta", "Ta", "Ta", "Ta", "Ta", "Ta", "Ta", "Ta", "Ta", "Ta", "Ta", "Ta", "Ta", "Ta", "Ta", "Ta", "Ta", "Ta", "Ta", "Ta", "Ta", "Ta", "Ta", "Ta", "Ta", "Ta", "Ta", "Ta", "Ta", "Ta", "Ta", "Ta", "Ta", "Ta", "Ta", "Ta", "Ta", "Ta", "Ta", "Ta", "Ta", "Ta", "Ta", "Ta", "Ta", "Ta", "Ta", "Ta", "Ta", "Ta", "Ta", "Ta", "Ta", "Ta", "Ta", "Ta", "Ta", "Ta", "Ta", "Ta", "Ta", "Ta", "Ta", "Ta", "Ta", "Ta", "Ta", "Ta", "Ta", "Ta", "Ta", "Ta", "Ta", "Ta", "Ta"], "cell": [[9.9156, 0.0, 0.0], [0.0, 7.390652, 0.0], [-0.110173, -1.354953, 21.16825]], "positions": [[2.295203, 5.778375, 16.536729], [0.710328, 3.459757, 17.22587], [2.31864, 1.171907, 17.771097], [0.702255, -0.96765, 18.627514], [2.336474, 4.213632, 19.364288], [0.702616, 1.977951, 20.08626], [2.323356, -0.2518, 20.751804], [0.808815, 6.252828, 0.429066], [2.46399, 4.058108, 1.125857], [0.807841, 1.831177, 1.831737], [2.4586, 6.974098, 2.614347], [0.804401, 4.803528, 3.462858], [2.457555, 2.542719, 3.98783], [0.804791, 0.262995, 4.730189], [2.382944, 2.862527, 15.167792], [0.753332, 0.515454, 15.027385], [2.472201, 5.739579, 13.866288], [0.776596, 3.454202, 13.096457], [2.424416, 1.183672, 12.58928], [0.779278, 6.384967, 11.733562], [2.434798, 4.141778, 10.936993], [0.776827, 1.890599, 10.274585], [2.428344, -0.347841, 9.507223], [0.783062, 4.845436, 8.618215], [2.435226, 2.570148, 8.112581], [0.773602, 0.286567, 7.371132], [2.446175, 5.51102, 6.020855], [0.792945, 3.185994, 6.048631], [5.646975, 5.746079, 16.46114], [4.00339, 3.47038, 17.223439], [5.670553, 1.2106, 17.746243], [4.012596, -0.948604, 18.572256], [5.658286, 4.177808, 19.359144], [3.999822, 1.949596, 20.05795], [5.65856, -0.244218, 20.777961], [4.112805, 6.254376, 0.405963], [5.766266, 4.056831, 1.131954], [4.112376, 1.831269, 1.831323], [5.762803, 6.966572, 2.619023], [4.107885, 4.802528, 3.457605], [5.762262, 2.542605, 3.986096], [4.110228, 0.263089, 4.730335], [5.700951, 2.818054, 15.165898], [4.027133, 0.499562, 15.227194], [5.769705, 5.739602, 13.832927], [4.082073, 3.45847, 13.104234], [5.724687, 1.174811, 12.607451], [4.083699, 6.37197, 11.708842], [5.739848, 4.138239, 10.937803], [4.084041, 1.88651, 10.277802], [5.73631, -0.34887, 9.502603], [4.08777, 4.846127, 8.61836], [5.739931, 2.569651, 8.113558], [4.077386, 0.287033, 7.370328], [5.752315, 5.514431, 6.020427], [4.099941, 3.187859, 6.049764], [8.989933, 5.758981, 16.538607], [7.329674, 3.462636, 17.225156], [9.026411, 1.16411, 17.771612], [7.310338, -0.951384, 18.575599], [8.981306, 4.2109, 19.364943], [7.321628, 1.94719, 20.058808], [8.995333, -0.254367, 20.750648], [7.419245, 6.253727, 0.406477], [9.068902, 4.05831, 1.125869], [7.418634, 1.830813, 1.830749], [9.067081, 6.973996, 2.613861], [7.415745, 4.802602, 3.457505], [9.066869, 2.543122, 3.987001], [7.416708, 0.263341, 4.730096], [9.014246, 2.848231, 15.170987], [7.372459, 0.491932, 15.225314], [9.07408, 5.730037, 13.871236], [7.387372, 3.45503, 13.102395], [9.028998, 1.180253, 12.590088], [7.391763, 6.371282, 11.711148], [9.044589, 4.141043, 10.937479], [7.384588, 1.8857, 10.277945], [9.043981, -0.348386, 9.50773], [7.394731, 4.845913, 8.618495], [9.044346, 2.569628, 8.11285], [7.38447, 0.286851, 7.370512], [9.057963, 5.510529, 6.021841], [7.402757, 3.187103, 6.049454]]}, "relaxed_by_dft_angstrom": {"symbols": ["Ta", "Ta", "Ta", "Os", "Ta", "Ta", "Ta", "Ta", "Ta", "Ta", "Ta", "Ta", "Ta", "Ta", "Ta", "Ta", "Ta", "Ta", "Ta", "Ta", "Ta", "Ta", "Ta", "Ta", "Ta", "Ta", "Ta", "Ta", "Ta", "Ta", "Ta", "Ta", "Ta", "Ta", "Ta", "Ta", "Ta", "Ta", "Ta", "Ta", "Ta", "Ta", "Ta", "Ta", "Ta", "Ta", "Ta", "Ta", "Ta", "Ta", "Ta", "Ta", "Ta", "Ta", "Ta", "Ta", "Ta", "Ta", "Ta", "Ta", "Ta", "Ta", "Ta", "Ta", "Ta", "Ta", "Ta", "Ta", "Ta", "Ta", "Ta", "Ta", "Ta", "Ta", "Ta", "Ta", "Ta", "Ta", "Ta", "Ta", "Ta", "Ta", "Ta", "Ta"], "cell": [[9.9156, 0.0, 0.0], [0.0, 7.390652, 0.0], [-0.110173, -1.354953, 21.16825]], "positions": [[2.293922, 5.80839, 16.576382], [0.71841, 3.485119, 17.211141], [2.327197, 1.209801, 17.779021], [0.710598, -0.949403, 18.646717], [2.342756, 4.217656, 19.36311], [0.710276, 1.994179, 20.087827], [2.326565, -0.236137, 20.75419], [0.814838, 6.271651, 0.439889], [2.465153, 4.077454, 1.129923], [0.81336, 1.84177, 1.832903], [2.461042, 6.986449, 2.619919], [0.806001, 4.817626, 3.468839], [2.460424, 2.554722, 3.987471], [0.811995, 0.278096, 4.739761], [2.375888, 2.829981, 15.156842], [0.747534, 0.501304, 15.003597], [2.438883, 5.684434, 13.900824], [0.764836, 3.399781, 13.078261], [2.419721, 1.148412, 12.57981], [0.769423, 6.350203, 11.745463], [2.427296, 4.120678, 10.937846], [0.770883, 1.867461, 10.267375], [2.424734, -0.369375, 9.511394], [0.777872, 4.832397, 8.626376], [2.431649, 2.561604, 8.107572], [0.770724, 0.281241, 7.377929], [2.444591, 5.518659, 6.043472], [0.792205, 3.195291, 6.045548], [5.666961, 5.750422, 16.450308], [4.006554, 3.487416, 17.206889], [5.67649, 1.227512, 17.739904], [4.028368, -0.936202, 18.574953], [5.667615, 4.190738, 19.344926], [4.001562, 1.967809, 20.046321], [5.666845, -0.226705, 20.772125], [4.117602, 6.269956, 0.399203], [5.771428, 4.071208, 1.128752], [4.110538, 1.843654, 1.825257], [5.767532, 6.981207, 2.612751], [4.109493, 4.815177, 3.453825], [5.763982, 2.557381, 3.977108], [4.119413, 0.274713, 4.733228], [5.702306, 2.817258, 15.151591], [4.030614, 0.499688, 15.225911], [5.735739, 5.728209, 13.82357], [4.070092, 3.427064, 13.096979], [5.719981, 1.155298, 12.598506], [4.065632, 6.346726, 11.714538], [5.730403, 4.120776, 10.940774], [4.079703, 1.869277, 10.268847], [5.731114, -0.364402, 9.502274], [4.083753, 4.83258, 8.62289], [5.735367, 2.563619, 8.106859], [4.077995, 0.284606, 7.371096], [5.7499, 5.516894, 6.028876], [4.0985, 3.194814, 6.04401], [9.024756, 5.791914, 16.57147], [7.346357, 3.481182, 17.209078], [9.030906, 1.203593, 17.781656], [7.314887, -0.937527, 18.574403], [8.993331, 4.216036, 19.363633], [7.333386, 1.966895, 20.047416], [9.005184, -0.236954, 20.753876], [7.427926, 6.269074, 0.400162], [9.078199, 4.077177, 1.130047], [7.43138, 1.84329, 1.825214], [9.074399, 6.986045, 2.620226], [7.418058, 4.814992, 3.453786], [9.067526, 2.554659, 3.987867], [7.420603, 0.274459, 4.732798], [9.021353, 2.817664, 15.158383], [7.367707, 0.491575, 15.226012], [9.045048, 5.678111, 13.900383], [7.376654, 3.428852, 13.097151], [9.021729, 1.147075, 12.57947], [7.38815, 6.346819, 11.715523], [9.032451, 4.120712, 10.938631], [7.378261, 1.868804, 10.268481], [9.036386, -0.370198, 9.511088], [7.388085, 4.831744, 8.62307], [9.038963, 2.561324, 8.10713], [7.37766, 0.285466, 7.370544], [9.055234, 5.518835, 6.045161], [7.400525, 3.195453, 6.04412]]}}, {"cell": "Σ5(210) tilt boundary with one Os", "site": "interstitial, 10 neighbours at 2.53–3.24 Å and the next at 4.08", "energy_from_the_grain_eV": 0.518, "k_mesh": [3, 5, 2], "energy_eV": -846707.2529708579, "stress_GPa": [[-1.4703, -0.0018, -0.2001], [-0.0018, -0.3434, -0.1107], [-0.2001, -0.1107, -1.7561]], "total_site_moment_bohr_magnetons": 0.0, "start_made_by": "relaxation in the learned potential PET-OMat", "start_angstrom": {"symbols": ["Ta", "Ta", "Ta", "Ta", "Ta", "Ta", "Ta", "Ta", "Ta", "Ta", "Ta", "Ta", "Ta", "Ta", "Ta", "Ta", "Ta", "Ta", "Ta", "Ta", "Ta", "Ta", "Ta", "Ta", "Ta", "Ta", "Ta", "Ta", "Ta", "Ta", "Ta", "Ta", "Ta", "Ta", "Ta", "Ta", "Ta", "Ta", "Ta", "Ta", "Ta", "Ta", "Ta", "Ta", "Ta", "Ta", "Ta", "Ta", "Ta", "Ta", "Ta", "Ta", "Ta", "Ta", "Ta", "Ta", "Ta", "Ta", "Ta", "Ta", "Ta", "Ta", "Ta", "Ta", "Ta", "Ta", "Ta", "Ta", "Ta", "Ta", "Ta", "Ta", "Ta", "Ta", "Ta", "Ta", "Ta", "Ta", "Ta", "Ta", "Ta", "Ta", "Ta", "Ta", "Os"], "cell": [[9.9156, 0.0, 0.0], [0.0, 7.390652, 0.0], [-0.110173, -1.354953, 21.16825]], "positions": [[2.358655, 5.749923, 16.480688], [0.7148, 3.455517, 17.209926], [2.371544, 1.192212, 17.724469], [0.708044, -0.976688, 18.562062], [2.358638, 4.141295, 19.338781], [0.704317, 1.908604, 20.036831], [2.354508, -0.285733, 20.760815], [0.813552, 6.190139, 0.356892], [2.458705, 3.994836, 1.107157], [0.813472, 1.771046, 1.785098], [2.482299, 6.882551, 2.547785], [0.792499, 4.748139, 3.421788], [2.438668, 2.454083, 3.975394], [0.818302, 0.151796, 4.567359], [2.383583, 2.833125, 15.17102], [0.734419, 0.517974, 15.17574], [2.400106, 5.773086, 13.88402], [0.760852, 3.535404, 13.112929], [2.406634, 1.258525, 12.641902], [0.740586, 6.469379, 11.742337], [2.429197, 4.256365, 10.981118], [0.787125, 1.974006, 10.340444], [2.468358, -0.23477, 9.733321], [0.81627, 4.990294, 8.636238], [2.465932, 2.737075, 8.196727], [1.370874, 0.269025, 7.355452], [2.487377, 5.404884, 5.857545], [0.803028, 3.224775, 6.056877], [5.664001, 5.750531, 16.480874], [4.024817, 3.454797, 17.204416], [5.67583, 1.192821, 17.724385], [4.015267, -0.978173, 18.569036], [5.662816, 4.14161, 19.338711], [4.008588, 1.906566, 20.03477], [5.65557, -0.285679, 20.760749], [4.110469, 6.191658, 0.363655], [5.759617, 3.994816, 1.107103], [4.102745, 1.774915, 1.811114], [5.715746, 6.881045, 2.545282], [4.101228, 4.70159, 3.408109], [5.747116, 2.453799, 3.97554], [4.072611, 0.160205, 4.795677], [5.717877, 2.833016, 15.170777], [4.049189, 0.506678, 15.157438], [5.762194, 5.772411, 13.884505], [4.07455, 3.53422, 13.151834], [5.743192, 1.258554, 12.64193], [4.081294, 6.473369, 11.858144], [5.738294, 4.256354, 10.979578], [4.089955, 2.033372, 10.391694], [5.715922, -0.234349, 9.730156], [4.089796, 5.00812, 8.613418], [5.731437, 2.739548, 8.195813], [4.116363, 0.363716, 7.560128], [5.704109, 5.404781, 5.859789], [4.095549, 3.011089, 6.073334], [8.970996, 5.750712, 16.45852], [7.332981, 3.460079, 17.209799], [8.980549, 1.191617, 17.726182], [7.32267, -0.976338, 18.561768], [8.968576, 4.143166, 19.339524], [7.313045, 1.908643, 20.036661], [8.962768, -0.287462, 20.747301], [7.408765, 6.189941, 0.356314], [9.066938, 4.00135, 1.111603], [7.391905, 1.770738, 1.785542], [9.057006, 6.913373, 2.481603], [7.410789, 4.746965, 3.422649], [9.051917, 2.475151, 3.895086], [7.324484, 0.150989, 4.564509], [9.005411, 2.85517, 15.160978], [7.363275, 0.515973, 15.175691], [9.039637, 5.785743, 13.842223], [7.389206, 3.535443, 13.109238], [9.032644, 1.262605, 12.617133], [7.419482, 6.46836, 11.742305], [9.042267, 4.237457, 10.922056], [7.391182, 1.973949, 10.339595], [9.048895, -0.224528, 9.31715], [7.363306, 4.991885, 8.634586], [9.055904, 2.667017, 8.235783], [6.862738, 0.273886, 7.350263], [9.052295, 5.572807, 6.206043], [7.389715, 3.224787, 6.056483], [9.054464, 1.005025, 6.318892]]}, "relaxed_by_dft_angstrom": {"symbols": ["Ta", "Ta", "Ta", "Ta", "Ta", "Ta", "Ta", "Ta", "Ta", "Ta", "Ta", "Ta", "Ta", "Ta", "Ta", "Ta", "Ta", "Ta", "Ta", "Ta", "Ta", "Ta", "Ta", "Ta", "Ta", "Ta", "Ta", "Ta", "Ta", "Ta", "Ta", "Ta", "Ta", "Ta", "Ta", "Ta", "Ta", "Ta", "Ta", "Ta", "Ta", "Ta", "Ta", "Ta", "Ta", "Ta", "Ta", "Ta", "Ta", "Ta", "Ta", "Ta", "Ta", "Ta", "Ta", "Ta", "Ta", "Ta", "Ta", "Ta", "Ta", "Ta", "Ta", "Ta", "Ta", "Ta", "Ta", "Ta", "Ta", "Ta", "Ta", "Ta", "Ta", "Ta", "Ta", "Ta", "Ta", "Ta", "Ta", "Ta", "Ta", "Ta", "Ta", "Ta", "Os"], "cell": [[9.9156, 0.0, 0.0], [0.0, 7.390652, 0.0], [-0.110173, -1.354953, 21.16825]], "positions": [[2.357686, 5.707426, 16.466536], [0.714189, 3.426998, 17.234365], [2.373289, 1.164957, 17.723692], [0.707613, -1.00109, 18.555501], [2.361591, 4.133651, 19.351161], [0.708915, 1.898842, 20.040514], [2.365667, -0.294982, 20.758768], [0.819419, 6.192313, 0.35188], [2.469203, 4.002798, 1.10697], [0.824092, 1.771848, 1.77912], [2.499617, 6.893717, 2.559451], [0.806573, 4.759707, 3.437183], [2.452415, 2.488436, 3.949526], [0.858173, 0.169752, 4.555753], [2.373639, 2.848578, 15.181326], [0.731796, 0.535597, 15.18881], [2.397669, 5.800115, 13.869446], [0.74991, 3.555212, 13.130342], [2.409562, 1.279737, 12.635641], [0.740846, 6.477078, 11.725299], [2.421235, 4.264089, 10.994882], [0.782807, 1.978435, 10.347424], [2.478245, -0.232602, 9.730645], [0.808397, 4.995756, 8.613791], [2.472262, 2.760093, 8.230581], [1.310655, 0.289227, 7.395143], [2.472791, 5.353333, 5.851238], [0.793274, 3.146234, 6.074504], [5.660445, 5.707821, 16.465837], [4.021925, 3.424264, 17.224041], [5.672984, 1.165224, 17.723908], [4.017696, -1.001751, 18.567506], [5.6653, 4.133859, 19.351537], [4.012959, 1.897298, 20.038584], [5.657778, -0.295409, 20.758807], [4.11803, 6.193113, 0.3678], [5.764518, 4.002795, 1.106784], [4.114878, 1.778164, 1.805376], [5.723505, 6.892075, 2.55567], [4.109152, 4.70425, 3.412485], [5.763759, 2.486528, 3.948268], [4.10805, 0.157491, 4.786282], [5.716219, 2.850198, 15.181116], [4.044875, 0.527954, 15.177123], [5.756815, 5.800772, 13.869128], [4.066791, 3.55727, 13.17149], [5.723859, 1.27953, 12.635676], [4.072967, 6.478754, 11.844891], [5.729592, 4.264761, 10.992984], [4.077865, 2.049135, 10.388945], [5.682992, -0.229293, 9.724661], [4.083902, 5.006305, 8.609974], [5.705824, 2.76277, 8.231657], [4.086224, 0.390456, 7.518077], [5.725117, 5.351877, 5.851873], [4.101257, 2.977263, 6.067783], [8.967632, 5.709213, 16.428192], [7.329211, 3.427967, 17.235146], [8.980516, 1.164211, 17.726849], [7.32801, -1.001156, 18.555384], [8.971742, 4.130074, 19.349757], [7.316367, 1.898723, 20.040241], [8.969725, -0.29323, 20.739229], [7.418325, 6.191714, 0.351244], [9.074487, 3.997617, 1.119272], [7.406533, 1.771695, 1.77901], [9.071457, 6.928513, 2.483704], [7.413757, 4.757242, 3.436877], [9.067681, 2.519795, 3.857423], [7.357301, 0.166214, 4.549065], [9.001489, 2.877141, 15.173685], [7.357053, 0.536026, 15.192341], [9.032845, 5.839716, 13.804707], [7.383709, 3.554736, 13.128607], [9.024411, 1.290835, 12.612759], [7.40332, 6.476316, 11.723866], [9.033693, 4.249186, 10.922709], [7.375549, 1.980059, 10.347031], [9.036972, -0.217569, 9.321757], [7.361214, 4.999625, 8.612946], [9.044163, 2.689818, 8.285019], [6.856952, 0.296045, 7.377922], [9.055593, 5.530097, 6.124067], [7.403684, 3.147418, 6.072164], [9.052098, 0.975978, 6.305424]]}}], "run_times": ["r²SCAN equation of state in the DFT code (1 atoms): 13 s on 16 vCPUs (Intel Xeon).", "vibrations with the learned potential PET-OMat (128 atoms): 99 s on 16 vCPUs (AMD EPYC).", "search for sites, and vibrations, with the learned potential PET-OMat, 4 runs (80 to 128 atoms): 91 to 200 s each on 16 vCPUs (AMD EPYC, Intel Xeon).", "r²SCAN relaxation, 15 runs (80 to 128 atoms): 41 to 2,325 s each on 16 vCPUs (AMD EPYC, Intel Xeon).", "search for the boundary's structure with the learned potential PET-OMat, 3 runs (80 to 108 atoms): 35 to 61 s each on 16 vCPUs (AMD EPYC)."]}